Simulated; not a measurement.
{"series": "Added H atoms in amorphous In–Ga–Sn oxides with Ga:Sn = 1:1", "what_changes": "In's share of the cations, with the O that keeps every cation fully oxidised, and the cells' size and rate of cooling where the members' names differ in them. Size alone can do as much as a cation, since In-rich cells of 60 metal atoms quenched 2 to 3% denser than those of 72. Films of In, Ga and Zn alone, but for In₂O₃ in its smaller cells, were quenched by another version of the learned potential", "about": "These values are gathered from the members' own records, and the series may have further members that aren't given here. A pair of members is compared in the methods that have both. The methods disagree on it if two put it in opposite orders, each by more than any stated margin, and it's otherwise too close to tell if one is within that margin. Signs are counted likewise. A percentage is null where the mean size is within the margin. Agreement between methods doesn't show that they're right.", "quantities": [{"quantity": "the share of sites that aren't at charge +1 with the Fermi level at the conduction edge, before any hop, in %", "methods_and_checks": ["Plane-wave PAW DFT, in periodic amorphous cells of 52 to 72 metal atoms that a learned potential quenched and r²SCAN relaxed. r²SCAN found the structures, and the hybrids are single points there. DD-PBE0 has 1/ε∞ of exact exchange, and HISS is a double range-separated hybrid. \"HSE06, relaxed\" is no single point, but has each structure converged again in HSE06. At each charge DFT relaxed starting structures about the site, and for a full shell that stayed there a learned potential proposed more. The lowest form at the site was taken, which needn't be the lowest in the cell. Where hops were searched, it then settled, step by step, into any lower minimum that it reaches with its electrons kept, either over less than 0.2 eV or, if that minimum is no hop away, by a way no higher than its lowest hop. Values are for the settled form unless they say otherwise. H was searched throughout one sphere, of radius 3.5 Å about an O, so its forms lie at different places. At +1 it's a hydroxyl. At −1 it was searched as H⁻ on metal, and separately as a hydroxyl beside two electrons that metals trap within 4.2 Å of the H, and a level takes the lower of those in each method unless it says otherwise. That second search mostly began by drawing two metals together as the O between them made way, or by making room for a lone pair on any Sn, Sb or Ge. It had no learned potential, hops or settling, so how fast its form arises is unknown, and charge 0 wasn't started from it. A formation energy has the Fermi level at the conduction edge, counts O from ½O₂ and H from ½H₂ at rest, and has Kumagai and Oba's correction for a charge's images. A level (q/q′) is the Fermi level at which those charges tie. Levels are counted from the same method's conduction edge in the perfect cell, with its atoms at rest, so a negative one is in the gap and a positive one in the band. A site that traps nothing in r²SCAN counts as a donor in the hybrids too, in which no search was made. A random sample of defects was repeated, across some tens of amorphous oxides of In or Sn with various other cations. From each method's conduction edge, 136 levels lay on average 0.53 eV higher in r²SCAN than in the RPA with G₀W₀'s edge, and 0.38 higher in HSE06 (20 and 14% of G₀W₀'s gap). DD-PBE0's and HISS's differed from the RPA's by 2 and 4% of it (root mean squares), though their gaps are 19 and 23% wider. None of those was a one-electron level, or that of a hydroxyl's own search. Shallow forms may ionise in a larger cell. Nothing that this method gives for defects in this film has been checked against measurements. Against six measured amorphous oxides with Sn or Mg, HSE06's gaps were on average 31% too narrow, and HISS's and DD-PBE0's 12 and 15% off (root mean squares). What follows is of the same method in oxides of In, Ga and Zn alone. We found no measured thermodynamic level or formation energy of this defect in an amorphous film, so those and their trends with composition are unchecked. r²SCAN and HSE06 make H a shallow donor in crystalline ZnO, In₂O₃ and β-Ga₂O₃, as H or muonium is observed to be, while DD-PBE0 and HISS put its (+1/−1) level 0.3 eV under β-Ga₂O₃'s conduction edge. In dense amorphous InGaZnO₄ each method makes the lowest H⁺ stabler than the lowest H⁻ up to the conduction edge, in all eight cells, and in HSE06 no neutral atom was stable at any of 58 sites, as measured carriers and muons imply. A hydroxyl beside two trapped electrons, which was searched after that check, is stabler than the cell's lowest H⁺ at the edge in one of them in DD-PBE0 and HISS, and in none in r²SCAN or HSE06. With no bar set, H⁻'s filled level there (at the 50 or so sites where it stood out from the valence band) was on average 27% shallower in HSE06 than a measured state that grows with H but may be OH's, and 3 to 6% deeper in HISS and DD-PBE0. Five of hydrogen's harmonic wavenumbers in crystalline ZnO and In₂O₃ were 5.3% from measured ones in r²SCAN (root mean square, with the stretches' anharmonicity taken out), which just misses our bar of 5%. HSE06's gap of amorphous InGaZnO₄ is 21% under measured ones, and DD-PBE0's and HISS's are 8 to 9% over."], "members": [{"member": "Ga:Sn = 1:1, in cells of 154 atoms, cooled at 30 K/ps", "note": "Of 12 sites.", "r²SCAN": 0.0, "HSE06": 0.0, "DD-PBE0": 33.0, "HISS": 25.0}, {"member": "In:Ga:Sn = 1:1:1, in cells of 152 atoms, cooled at 30 K/ps", "note": "Of 12 sites.", "r²SCAN": 0.0, "HSE06": 0.0, "DD-PBE0": 17.0, "HISS": 8.0}, {"member": "In:Ga:Sn = 4:1:1, in cells of 155 atoms, cooled at 30 K/ps", "note": "Of 18 sites.", "r²SCAN": 0.0, "HSE06": 0.0, "DD-PBE0": 0.0, "HISS": 0.0}, {"member": "In₂O₃, in cells of 150 atoms, cooled at 30 K/ps", "note": "Of 18 sites.", "r²SCAN": 0.0, "HSE06": 0.0, "DD-PBE0": 0.0, "HISS": 0.0}], "agreement": {"margin": 20.0, "all methods": {"on_each_member's_sign": {"agree": 0, "disagree": 0, "too_close_to_tell": 4}, "on_each_pair's_order": {"agree": 0, "disagree": 0, "too_close_to_tell": 6}}, "HSE06 against r²SCAN": {"on_each_member's_sign": {"agree": 0, "disagree": 0, "too_close_to_tell": 4}, "on_each_pair's_order": {"agree": 0, "disagree": 0, "too_close_to_tell": 6}, "mean_difference": 0.0, "mean_absolute_difference_as_percent_of_the_mean_size": null, "mean_absolute_difference_in_changes_between_members_as_percent_of_their_mean_size": null}, "DD-PBE0 against r²SCAN": {"on_each_member's_sign": {"agree": 0, "disagree": 0, "too_close_to_tell": 4}, "on_each_pair's_order": {"agree": 0, "disagree": 0, "too_close_to_tell": 6}, "mean_difference": 12.5, "mean_absolute_difference_as_percent_of_the_mean_size": null, "mean_absolute_difference_in_changes_between_members_as_percent_of_their_mean_size": null}, "HISS against r²SCAN": {"on_each_member's_sign": {"agree": 0, "disagree": 0, "too_close_to_tell": 4}, "on_each_pair's_order": {"agree": 0, "disagree": 0, "too_close_to_tell": 6}, "mean_difference": 8.25, "mean_absolute_difference_as_percent_of_the_mean_size": null, "mean_absolute_difference_in_changes_between_members_as_percent_of_their_mean_size": null}}}, {"quantity": "the mean over sites of the level (+1/−1) from the conduction edge, in eV", "methods_and_checks": ["Plane-wave PAW DFT, in periodic amorphous cells of 52 to 72 metal atoms that a learned potential quenched and r²SCAN relaxed. r²SCAN found the structures, and the hybrids are single points there. DD-PBE0 has 1/ε∞ of exact exchange, and HISS is a double range-separated hybrid. \"HSE06, relaxed\" is no single point, but has each structure converged again in HSE06. At each charge DFT relaxed starting structures about the site, and for a full shell that stayed there a learned potential proposed more. The lowest form at the site was taken, which needn't be the lowest in the cell. Where hops were searched, it then settled, step by step, into any lower minimum that it reaches with its electrons kept, either over less than 0.2 eV or, if that minimum is no hop away, by a way no higher than its lowest hop. Values are for the settled form unless they say otherwise. H was searched throughout one sphere, of radius 3.5 Å about an O, so its forms lie at different places. At +1 it's a hydroxyl. At −1 it was searched as H⁻ on metal, and separately as a hydroxyl beside two electrons that metals trap within 4.2 Å of the H, and a level takes the lower of those in each method unless it says otherwise. That second search mostly began by drawing two metals together as the O between them made way, or by making room for a lone pair on any Sn, Sb or Ge. It had no learned potential, hops or settling, so how fast its form arises is unknown, and charge 0 wasn't started from it. A formation energy has the Fermi level at the conduction edge, counts O from ½O₂ and H from ½H₂ at rest, and has Kumagai and Oba's correction for a charge's images. A level (q/q′) is the Fermi level at which those charges tie. Levels are counted from the same method's conduction edge in the perfect cell, with its atoms at rest, so a negative one is in the gap and a positive one in the band. A site that has no such form, as one that traps nothing, has no value. Two sites of a cell that give the same values, as where they lead to one form, count once. The methods share their sites, so they can agree on a difference that is only the sites' scatter, and the margin is only about one standard error of a difference. A random sample of defects was repeated, across some tens of amorphous oxides of In or Sn with various other cations. From each method's conduction edge, 136 levels lay on average 0.53 eV higher in r²SCAN than in the RPA with G₀W₀'s edge, and 0.38 higher in HSE06 (20 and 14% of G₀W₀'s gap). DD-PBE0's and HISS's differed from the RPA's by 2 and 4% of it (root mean squares), though their gaps are 19 and 23% wider. None of those was a one-electron level, or that of a hydroxyl's own search. Shallow forms may ionise in a larger cell. Nothing that this method gives for defects in this film has been checked against measurements. Against six measured amorphous oxides with Sn or Mg, HSE06's gaps were on average 31% too narrow, and HISS's and DD-PBE0's 12 and 15% off (root mean squares). What follows is of the same method in oxides of In, Ga and Zn alone. We found no measured thermodynamic level or formation energy of this defect in an amorphous film, so those and their trends with composition are unchecked. r²SCAN and HSE06 make H a shallow donor in crystalline ZnO, In₂O₃ and β-Ga₂O₃, as H or muonium is observed to be, while DD-PBE0 and HISS put its (+1/−1) level 0.3 eV under β-Ga₂O₃'s conduction edge. In dense amorphous InGaZnO₄ each method makes the lowest H⁺ stabler than the lowest H⁻ up to the conduction edge, in all eight cells, and in HSE06 no neutral atom was stable at any of 58 sites, as measured carriers and muons imply. A hydroxyl beside two trapped electrons, which was searched after that check, is stabler than the cell's lowest H⁺ at the edge in one of them in DD-PBE0 and HISS, and in none in r²SCAN or HSE06. With no bar set, H⁻'s filled level there (at the 50 or so sites where it stood out from the valence band) was on average 27% shallower in HSE06 than a measured state that grows with H but may be OH's, and 3 to 6% deeper in HISS and DD-PBE0. Five of hydrogen's harmonic wavenumbers in crystalline ZnO and In₂O₃ were 5.3% from measured ones in r²SCAN (root mean square, with the stretches' anharmonicity taken out), which just misses our bar of 5%. HSE06's gap of amorphous InGaZnO₄ is 21% under measured ones, and DD-PBE0's and HISS's are 8 to 9% over."], "members": [{"member": "Ga:Sn = 1:1, in cells of 154 atoms, cooled at 30 K/ps", "note": "Over 11 of 12 sites, with a standard error of about 0.05. At 5 of those 11 sites it rests on a form that is shallow in r²SCAN, with a filled level over the conduction edge or within 0.3 eV of it, and half or more of such forms ionised in a larger cell of an In–Ga–Zn oxide.", "r²SCAN": 0.64, "HSE06": 0.45, "DD-PBE0": 0.05, "HISS": 0.15, "HSE06, relaxed": 0.39}, {"member": "In:Ga:Sn = 1:1:1, in cells of 152 atoms, cooled at 30 K/ps", "note": "Over 12 of 12 sites, with a standard error of about 0.07. At 5 of those 12 sites it rests on a form that is shallow in r²SCAN, with a filled level over the conduction edge or within 0.3 eV of it, and half or more of such forms ionised in a larger cell of an In–Ga–Zn oxide.", "r²SCAN": 0.82, "HSE06": 0.67, "DD-PBE0": 0.3, "HISS": 0.37, "HSE06, relaxed": 0.61}, {"member": "In:Ga:Sn = 4:1:1, in cells of 155 atoms, cooled at 30 K/ps", "note": "Over 18 of 18 sites, with a standard error of about 0.06. At 12 of those 18 sites it rests on a form that is shallow in r²SCAN, with a filled level over the conduction edge or within 0.3 eV of it, and half or more of such forms ionised in a larger cell of an In–Ga–Zn oxide.", "r²SCAN": 1.18, "HSE06": 1.05, "DD-PBE0": 0.74, "HISS": 0.76}, {"member": "In₂O₃, in cells of 150 atoms, cooled at 30 K/ps", "note": "Over 15 of 18 sites, with a standard error of about 0.08. At 11 of those 15 sites it rests on a form that is shallow in r²SCAN, with a filled level over the conduction edge or within 0.3 eV of it, and half or more of such forms ionised in a larger cell of an In–Ga–Zn oxide.", "r²SCAN": 1.42, "HSE06": 1.31, "DD-PBE0": 1.05, "HISS": 1.02, "HSE06, relaxed": 1.27}], "agreement": {"margin": 0.11, "all methods": {"on_each_member's_sign": {"agree": 3, "disagree": 0, "too_close_to_tell": 1}, "on_each_pair's_order": {"agree": 6, "disagree": 0}}, "HSE06 against r²SCAN": {"on_each_member's_sign": {"agree": 4, "disagree": 0}, "on_each_pair's_order": {"agree": 6, "disagree": 0}, "mean_difference": -0.145, "mean_absolute_difference_as_percent_of_the_mean_size": 14.3, "mean_absolute_difference_in_changes_between_members_as_percent_of_their_mean_size": 9.6}, "DD-PBE0 against r²SCAN": {"on_each_member's_sign": {"agree": 3, "disagree": 0, "too_close_to_tell": 1}, "on_each_pair's_order": {"agree": 6, "disagree": 0}, "mean_difference": -0.48, "mean_absolute_difference_as_percent_of_the_mean_size": 47.3, "mean_absolute_difference_in_changes_between_members_as_percent_of_their_mean_size": 27.4}, "HISS against r²SCAN": {"on_each_member's_sign": {"agree": 4, "disagree": 0}, "on_each_pair's_order": {"agree": 6, "disagree": 0}, "mean_difference": -0.44, "mean_absolute_difference_as_percent_of_the_mean_size": 43.3, "mean_absolute_difference_in_changes_between_members_as_percent_of_their_mean_size": 11.1}, "HSE06, relaxed against r²SCAN": {"on_each_member's_sign": {"agree": 3, "disagree": 0}, "on_each_pair's_order": {"agree": 3, "disagree": 0}, "mean_difference": -0.203, "mean_absolute_difference_as_percent_of_the_mean_size": 21.2, "mean_absolute_difference_in_changes_between_members_as_percent_of_their_mean_size": 12.8}}}, {"quantity": "the mean over sites of the level (+1/−1) from the conduction edge once each charge has made the most downhill of its lowest few hops, if any, in eV", "methods_and_checks": ["Plane-wave PAW DFT, in periodic amorphous cells of 52 to 72 metal atoms that a learned potential quenched and r²SCAN relaxed. r²SCAN found the structures, and the hybrids are single points there. DD-PBE0 has 1/ε∞ of exact exchange, and HISS is a double range-separated hybrid. \"HSE06, relaxed\" is no single point, but has each structure converged again in HSE06. At each charge DFT relaxed starting structures about the site, and for a full shell that stayed there a learned potential proposed more. The lowest form at the site was taken, which needn't be the lowest in the cell. Where hops were searched, it then settled, step by step, into any lower minimum that it reaches with its electrons kept, either over less than 0.2 eV or, if that minimum is no hop away, by a way no higher than its lowest hop. Values are for the settled form unless they say otherwise. H was searched throughout one sphere, of radius 3.5 Å about an O, so its forms lie at different places. At +1 it's a hydroxyl. At −1 it was searched as H⁻ on metal, and separately as a hydroxyl beside two electrons that metals trap within 4.2 Å of the H, and a level takes the lower of those in each method unless it says otherwise. That second search mostly began by drawing two metals together as the O between them made way, or by making room for a lone pair on any Sn, Sb or Ge. It had no learned potential, hops or settling, so how fast its form arises is unknown, and charge 0 wasn't started from it. A formation energy has the Fermi level at the conduction edge, counts O from ½O₂ and H from ½H₂ at rest, and has Kumagai and Oba's correction for a charge's images. A level (q/q′) is the Fermi level at which those charges tie. Levels are counted from the same method's conduction edge in the perfect cell, with its atoms at rest, so a negative one is in the gap and a positive one in the band. A site that has no such form, as one that traps nothing, has no value. Two sites of a cell that give the same values, as where they lead to one form, count once. The methods share their sites, so they can agree on a difference that is only the sites' scatter, and the margin is only about one standard error of a difference. A random sample of defects was repeated, across some tens of amorphous oxides of In or Sn with various other cations. From each method's conduction edge, 136 levels lay on average 0.53 eV higher in r²SCAN than in the RPA with G₀W₀'s edge, and 0.38 higher in HSE06 (20 and 14% of G₀W₀'s gap). DD-PBE0's and HISS's differed from the RPA's by 2 and 4% of it (root mean squares), though their gaps are 19 and 23% wider. None of those was a one-electron level, or that of a hydroxyl's own search. Shallow forms may ionise in a larger cell. Nothing that this method gives for defects in this film has been checked against measurements. Against six measured amorphous oxides with Sn or Mg, HSE06's gaps were on average 31% too narrow, and HISS's and DD-PBE0's 12 and 15% off (root mean squares). What follows is of the same method in oxides of In, Ga and Zn alone. We found no measured thermodynamic level or formation energy of this defect in an amorphous film, so those and their trends with composition are unchecked. r²SCAN and HSE06 make H a shallow donor in crystalline ZnO, In₂O₃ and β-Ga₂O₃, as H or muonium is observed to be, while DD-PBE0 and HISS put its (+1/−1) level 0.3 eV under β-Ga₂O₃'s conduction edge. In dense amorphous InGaZnO₄ each method makes the lowest H⁺ stabler than the lowest H⁻ up to the conduction edge, in all eight cells, and in HSE06 no neutral atom was stable at any of 58 sites, as measured carriers and muons imply. A hydroxyl beside two trapped electrons, which was searched after that check, is stabler than the cell's lowest H⁺ at the edge in one of them in DD-PBE0 and HISS, and in none in r²SCAN or HSE06. With no bar set, H⁻'s filled level there (at the 50 or so sites where it stood out from the valence band) was on average 27% shallower in HSE06 than a measured state that grows with H but may be OH's, and 3 to 6% deeper in HISS and DD-PBE0. Five of hydrogen's harmonic wavenumbers in crystalline ZnO and In₂O₃ were 5.3% from measured ones in r²SCAN (root mean square, with the stretches' anharmonicity taken out), which just misses our bar of 5%. HSE06's gap of amorphous InGaZnO₄ is 21% under measured ones, and DD-PBE0's and HISS's are 8 to 9% over."], "members": [{"member": "Ga:Sn = 1:1, in cells of 154 atoms, cooled at 30 K/ps", "note": "Over 11 of 12 sites, with a standard error of about 0.05. At 5 of those 11 sites it rests on a form that is shallow in r²SCAN, with a filled level over the conduction edge or within 0.3 eV of it, and half or more of such forms ionised in a larger cell of an In–Ga–Zn oxide.", "r²SCAN": 0.63, "HSE06": 0.44, "DD-PBE0": 0.03, "HISS": 0.13, "HSE06, relaxed": 0.37}, {"member": "In:Ga:Sn = 1:1:1, in cells of 152 atoms, cooled at 30 K/ps", "note": "Over 12 of 12 sites, with a standard error of about 0.07. At 5 of those 12 sites it rests on a form that is shallow in r²SCAN, with a filled level over the conduction edge or within 0.3 eV of it, and half or more of such forms ionised in a larger cell of an In–Ga–Zn oxide.", "r²SCAN": 0.82, "HSE06": 0.67, "DD-PBE0": 0.3, "HISS": 0.36, "HSE06, relaxed": 0.62}, {"member": "In:Ga:Sn = 4:1:1, in cells of 155 atoms, cooled at 30 K/ps", "note": "Over 18 of 18 sites, with a standard error of about 0.06. At 12 of those 18 sites it rests on a form that is shallow in r²SCAN, with a filled level over the conduction edge or within 0.3 eV of it, and half or more of such forms ionised in a larger cell of an In–Ga–Zn oxide.", "r²SCAN": 1.18, "HSE06": 1.03, "DD-PBE0": 0.72, "HISS": 0.73}, {"member": "In₂O₃, in cells of 150 atoms, cooled at 30 K/ps", "note": "Over 15 of 18 sites, with a standard error of about 0.08. At 11 of those 15 sites it rests on a form that is shallow in r²SCAN, with a filled level over the conduction edge or within 0.3 eV of it, and half or more of such forms ionised in a larger cell of an In–Ga–Zn oxide.", "r²SCAN": 1.46, "HSE06": 1.35, "DD-PBE0": 1.09, "HISS": 1.05, "HSE06, relaxed": 1.3}], "agreement": {"margin": 0.11, "all methods": {"on_each_member's_sign": {"agree": 3, "disagree": 0, "too_close_to_tell": 1}, "on_each_pair's_order": {"agree": 6, "disagree": 0}}, "HSE06 against r²SCAN": {"on_each_member's_sign": {"agree": 4, "disagree": 0}, "on_each_pair's_order": {"agree": 6, "disagree": 0}, "mean_difference": -0.15, "mean_absolute_difference_as_percent_of_the_mean_size": 14.7, "mean_absolute_difference_in_changes_between_members_as_percent_of_their_mean_size": 8.4}, "DD-PBE0 against r²SCAN": {"on_each_member's_sign": {"agree": 3, "disagree": 0, "too_close_to_tell": 1}, "on_each_pair's_order": {"agree": 6, "disagree": 0}, "mean_difference": -0.487, "mean_absolute_difference_as_percent_of_the_mean_size": 47.7, "mean_absolute_difference_in_changes_between_members_as_percent_of_their_mean_size": 26.3}, "HISS against r²SCAN": {"on_each_member's_sign": {"agree": 4, "disagree": 0}, "on_each_pair's_order": {"agree": 6, "disagree": 0}, "mean_difference": -0.455, "mean_absolute_difference_as_percent_of_the_mean_size": 44.5, "mean_absolute_difference_in_changes_between_members_as_percent_of_their_mean_size": 9.8}, "HSE06, relaxed against r²SCAN": {"on_each_member's_sign": {"agree": 3, "disagree": 0}, "on_each_pair's_order": {"agree": 3, "disagree": 0}, "mean_difference": -0.207, "mean_absolute_difference_as_percent_of_the_mean_size": 21.3, "mean_absolute_difference_in_changes_between_members_as_percent_of_their_mean_size": 12.0}}}, {"quantity": "the mean over sites of the formation energy at charge +1, in eV", "methods_and_checks": ["Plane-wave PAW DFT, in periodic amorphous cells of 52 to 72 metal atoms that a learned potential quenched and r²SCAN relaxed. r²SCAN found the structures, and the hybrids are single points there. DD-PBE0 has 1/ε∞ of exact exchange, and HISS is a double range-separated hybrid. \"HSE06, relaxed\" is no single point, but has each structure converged again in HSE06. At each charge DFT relaxed starting structures about the site, and for a full shell that stayed there a learned potential proposed more. The lowest form at the site was taken, which needn't be the lowest in the cell. Where hops were searched, it then settled, step by step, into any lower minimum that it reaches with its electrons kept, either over less than 0.2 eV or, if that minimum is no hop away, by a way no higher than its lowest hop. Values are for the settled form unless they say otherwise. H was searched throughout one sphere, of radius 3.5 Å about an O, so its forms lie at different places. At +1 it's a hydroxyl. At −1 it was searched as H⁻ on metal, and separately as a hydroxyl beside two electrons that metals trap within 4.2 Å of the H, and a level takes the lower of those in each method unless it says otherwise. That second search mostly began by drawing two metals together as the O between them made way, or by making room for a lone pair on any Sn, Sb or Ge. It had no learned potential, hops or settling, so how fast its form arises is unknown, and charge 0 wasn't started from it. A formation energy has the Fermi level at the conduction edge, counts O from ½O₂ and H from ½H₂ at rest, and has Kumagai and Oba's correction for a charge's images. A level (q/q′) is the Fermi level at which those charges tie. Levels are counted from the same method's conduction edge in the perfect cell, with its atoms at rest, so a negative one is in the gap and a positive one in the band. A site that has no such form, as one that traps nothing, has no value. Two sites of a cell that give the same values, as where they lead to one form, count once. The methods share their sites, so they can agree on a difference that is only the sites' scatter, and the margin is only about one standard error of a difference. A random sample of defects was repeated, across some tens of amorphous oxides of In or Sn with various other cations. From each method's conduction edge, 136 levels lay on average 0.53 eV higher in r²SCAN than in the RPA with G₀W₀'s edge, and 0.38 higher in HSE06 (20 and 14% of G₀W₀'s gap). DD-PBE0's and HISS's differed from the RPA's by 2 and 4% of it (root mean squares), though their gaps are 19 and 23% wider. None of those was a one-electron level, or that of a hydroxyl's own search. Shallow forms may ionise in a larger cell. Nothing that this method gives for defects in this film has been checked against measurements. Against six measured amorphous oxides with Sn or Mg, HSE06's gaps were on average 31% too narrow, and HISS's and DD-PBE0's 12 and 15% off (root mean squares). What follows is of the same method in oxides of In, Ga and Zn alone. We found no measured thermodynamic level or formation energy of this defect in an amorphous film, so those and their trends with composition are unchecked. r²SCAN and HSE06 make H a shallow donor in crystalline ZnO, In₂O₃ and β-Ga₂O₃, as H or muonium is observed to be, while DD-PBE0 and HISS put its (+1/−1) level 0.3 eV under β-Ga₂O₃'s conduction edge. In dense amorphous InGaZnO₄ each method makes the lowest H⁺ stabler than the lowest H⁻ up to the conduction edge, in all eight cells, and in HSE06 no neutral atom was stable at any of 58 sites, as measured carriers and muons imply. A hydroxyl beside two trapped electrons, which was searched after that check, is stabler than the cell's lowest H⁺ at the edge in one of them in DD-PBE0 and HISS, and in none in r²SCAN or HSE06. With no bar set, H⁻'s filled level there (at the 50 or so sites where it stood out from the valence band) was on average 27% shallower in HSE06 than a measured state that grows with H but may be OH's, and 3 to 6% deeper in HISS and DD-PBE0. Five of hydrogen's harmonic wavenumbers in crystalline ZnO and In₂O₃ were 5.3% from measured ones in r²SCAN (root mean square, with the stretches' anharmonicity taken out), which just misses our bar of 5%. HSE06's gap of amorphous InGaZnO₄ is 21% under measured ones, and DD-PBE0's and HISS's are 8 to 9% over."], "members": [{"member": "Ga:Sn = 1:1, in cells of 154 atoms, cooled at 30 K/ps", "note": "Over 11 of 12 sites, with a standard error of about 0.06.", "r²SCAN": -1.03, "HSE06": -0.9, "DD-PBE0": -0.5, "HISS": -0.6, "HSE06, relaxed": -0.83}, {"member": "In:Ga:Sn = 1:1:1, in cells of 152 atoms, cooled at 30 K/ps", "note": "Over 12 of 12 sites, with a standard error of about 0.08.", "r²SCAN": -1.2, "HSE06": -1.06, "DD-PBE0": -0.69, "HISS": -0.71, "HSE06, relaxed": -1.0}, {"member": "In:Ga:Sn = 4:1:1, in cells of 155 atoms, cooled at 30 K/ps", "note": "Over 17 of 18 sites, with a standard error of about 0.05.", "r²SCAN": -1.4, "HSE06": -1.29, "DD-PBE0": -0.98, "HISS": -0.96, "HSE06, relaxed": -1.24}, {"member": "In₂O₃, in cells of 150 atoms, cooled at 30 K/ps", "note": "Over 17 of 18 sites, with a standard error of about 0.06.", "r²SCAN": -1.44, "HSE06": -1.35, "DD-PBE0": -1.09, "HISS": -1.0, "HSE06, relaxed": -1.32}], "agreement": {"margin": 0.12, "all methods": {"on_each_member's_sign": {"agree": 4, "disagree": 0}, "on_each_pair's_order": {"agree": 4, "disagree": 0, "too_close_to_tell": 2}}, "HSE06 against r²SCAN": {"on_each_member's_sign": {"agree": 4, "disagree": 0}, "on_each_pair's_order": {"agree": 5, "disagree": 0, "too_close_to_tell": 1}, "mean_difference": 0.117, "mean_absolute_difference_as_percent_of_the_mean_size": 9.3, "mean_absolute_difference_in_changes_between_members_as_percent_of_their_mean_size": 11.9}, "DD-PBE0 against r²SCAN": {"on_each_member's_sign": {"agree": 4, "disagree": 0}, "on_each_pair's_order": {"agree": 5, "disagree": 0, "too_close_to_tell": 1}, "mean_difference": 0.452, "mean_absolute_difference_as_percent_of_the_mean_size": 35.7, "mean_absolute_difference_in_changes_between_members_as_percent_of_their_mean_size": 44.1}, "HISS against r²SCAN": {"on_each_member's_sign": {"agree": 4, "disagree": 0}, "on_each_pair's_order": {"agree": 4, "disagree": 0, "too_close_to_tell": 2}, "mean_difference": 0.45, "mean_absolute_difference_as_percent_of_the_mean_size": 35.5, "mean_absolute_difference_in_changes_between_members_as_percent_of_their_mean_size": 12.6}, "HSE06, relaxed against r²SCAN": {"on_each_member's_sign": {"agree": 4, "disagree": 0}, "on_each_pair's_order": {"agree": 5, "disagree": 0, "too_close_to_tell": 1}, "mean_difference": 0.17, "mean_absolute_difference_as_percent_of_the_mean_size": 13.4, "mean_absolute_difference_in_changes_between_members_as_percent_of_their_mean_size": 19.6}}}, {"quantity": "the mean over sites of the formation energy at charge −1, in eV", "methods_and_checks": ["Plane-wave PAW DFT, in periodic amorphous cells of 52 to 72 metal atoms that a learned potential quenched and r²SCAN relaxed. r²SCAN found the structures, and the hybrids are single points there. DD-PBE0 has 1/ε∞ of exact exchange, and HISS is a double range-separated hybrid. \"HSE06, relaxed\" is no single point, but has each structure converged again in HSE06. At each charge DFT relaxed starting structures about the site, and for a full shell that stayed there a learned potential proposed more. The lowest form at the site was taken, which needn't be the lowest in the cell. Where hops were searched, it then settled, step by step, into any lower minimum that it reaches with its electrons kept, either over less than 0.2 eV or, if that minimum is no hop away, by a way no higher than its lowest hop. Values are for the settled form unless they say otherwise. H was searched throughout one sphere, of radius 3.5 Å about an O, so its forms lie at different places. At +1 it's a hydroxyl. At −1 it was searched as H⁻ on metal, and separately as a hydroxyl beside two electrons that metals trap within 4.2 Å of the H, and a level takes the lower of those in each method unless it says otherwise. That second search mostly began by drawing two metals together as the O between them made way, or by making room for a lone pair on any Sn, Sb or Ge. It had no learned potential, hops or settling, so how fast its form arises is unknown, and charge 0 wasn't started from it. A formation energy has the Fermi level at the conduction edge, counts O from ½O₂ and H from ½H₂ at rest, and has Kumagai and Oba's correction for a charge's images. A level (q/q′) is the Fermi level at which those charges tie. Levels are counted from the same method's conduction edge in the perfect cell, with its atoms at rest, so a negative one is in the gap and a positive one in the band. A site that has no such form, as one that traps nothing, has no value. Two sites of a cell that give the same values, as where they lead to one form, count once. The methods share their sites, so they can agree on a difference that is only the sites' scatter, and the margin is only about one standard error of a difference. A random sample of defects was repeated, across some tens of amorphous oxides of In or Sn with various other cations. From each method's conduction edge, 136 levels lay on average 0.53 eV higher in r²SCAN than in the RPA with G₀W₀'s edge, and 0.38 higher in HSE06 (20 and 14% of G₀W₀'s gap). DD-PBE0's and HISS's differed from the RPA's by 2 and 4% of it (root mean squares), though their gaps are 19 and 23% wider. None of those was a one-electron level, or that of a hydroxyl's own search. Shallow forms may ionise in a larger cell. Nothing that this method gives for defects in this film has been checked against measurements. Against six measured amorphous oxides with Sn or Mg, HSE06's gaps were on average 31% too narrow, and HISS's and DD-PBE0's 12 and 15% off (root mean squares). What follows is of the same method in oxides of In, Ga and Zn alone. We found no measured thermodynamic level or formation energy of this defect in an amorphous film, so those and their trends with composition are unchecked. r²SCAN and HSE06 make H a shallow donor in crystalline ZnO, In₂O₃ and β-Ga₂O₃, as H or muonium is observed to be, while DD-PBE0 and HISS put its (+1/−1) level 0.3 eV under β-Ga₂O₃'s conduction edge. In dense amorphous InGaZnO₄ each method makes the lowest H⁺ stabler than the lowest H⁻ up to the conduction edge, in all eight cells, and in HSE06 no neutral atom was stable at any of 58 sites, as measured carriers and muons imply. A hydroxyl beside two trapped electrons, which was searched after that check, is stabler than the cell's lowest H⁺ at the edge in one of them in DD-PBE0 and HISS, and in none in r²SCAN or HSE06. With no bar set, H⁻'s filled level there (at the 50 or so sites where it stood out from the valence band) was on average 27% shallower in HSE06 than a measured state that grows with H but may be OH's, and 3 to 6% deeper in HISS and DD-PBE0. Five of hydrogen's harmonic wavenumbers in crystalline ZnO and In₂O₃ were 5.3% from measured ones in r²SCAN (root mean square, with the stretches' anharmonicity taken out), which just misses our bar of 5%. HSE06's gap of amorphous InGaZnO₄ is 21% under measured ones, and DD-PBE0's and HISS's are 8 to 9% over."], "members": [{"member": "Ga:Sn = 1:1, in cells of 154 atoms, cooled at 30 K/ps", "note": "Over 12 of 12 sites, with a standard error of about 0.12. At 6 of those 12 sites it rests on a form that is shallow in r²SCAN, with a filled level over the conduction edge or within 0.3 eV of it, and half or more of such forms ionised in a larger cell of an In–Ga–Zn oxide.", "r²SCAN": 0.28, "HSE06": 0.02, "DD-PBE0": -0.38, "HISS": -0.28, "HSE06, relaxed": -0.03}, {"member": "In:Ga:Sn = 1:1:1, in cells of 152 atoms, cooled at 30 K/ps", "note": "Over 12 of 12 sites, with a standard error of about 0.13. At 5 of those 12 sites it rests on a form that is shallow in r²SCAN, with a filled level over the conduction edge or within 0.3 eV of it, and half or more of such forms ionised in a larger cell of an In–Ga–Zn oxide.", "r²SCAN": 0.43, "HSE06": 0.27, "DD-PBE0": -0.09, "HISS": 0.03, "HSE06, relaxed": 0.22}, {"member": "In:Ga:Sn = 4:1:1, in cells of 155 atoms, cooled at 30 K/ps", "note": "Over 15 of 18 sites, with a standard error of about 0.14. At 9 of those 15 sites it rests on a form that is shallow in r²SCAN, with a filled level over the conduction edge or within 0.3 eV of it, and half or more of such forms ionised in a larger cell of an In–Ga–Zn oxide.", "r²SCAN": 0.9, "HSE06": 0.74, "DD-PBE0": 0.43, "HISS": 0.5, "HSE06, relaxed": 0.68}, {"member": "In₂O₃, in cells of 150 atoms, cooled at 30 K/ps", "note": "Over 16 of 18 sites, with a standard error of about 0.17. At 11 of those 16 sites it rests on a form that is shallow in r²SCAN, with a filled level over the conduction edge or within 0.3 eV of it, and half or more of such forms ionised in a larger cell of an In–Ga–Zn oxide.", "r²SCAN": 1.44, "HSE06": 1.3, "DD-PBE0": 1.04, "HISS": 1.04, "HSE06, relaxed": 1.24}], "agreement": {"margin": 0.25, "all methods": {"on_each_member's_sign": {"agree": 2, "disagree": 1, "too_close_to_tell": 1}, "on_each_pair's_order": {"agree": 5, "disagree": 0, "too_close_to_tell": 1}}, "HSE06 against r²SCAN": {"on_each_member's_sign": {"agree": 3, "disagree": 0, "too_close_to_tell": 1}, "on_each_pair's_order": {"agree": 5, "disagree": 0, "too_close_to_tell": 1}, "mean_difference": -0.18, "mean_absolute_difference_as_percent_of_the_mean_size": 23.6, "mean_absolute_difference_in_changes_between_members_as_percent_of_their_mean_size": 9.1}, "DD-PBE0 against r²SCAN": {"on_each_member's_sign": {"agree": 2, "disagree": 1, "too_close_to_tell": 1}, "on_each_pair's_order": {"agree": 5, "disagree": 0, "too_close_to_tell": 1}, "mean_difference": -0.512, "mean_absolute_difference_as_percent_of_the_mean_size": 67.2, "mean_absolute_difference_in_changes_between_members_as_percent_of_their_mean_size": 21.0}, "HISS against r²SCAN": {"on_each_member's_sign": {"agree": 2, "disagree": 1, "too_close_to_tell": 1}, "on_each_pair's_order": {"agree": 5, "disagree": 0, "too_close_to_tell": 1}, "mean_difference": -0.44, "mean_absolute_difference_as_percent_of_the_mean_size": 57.7, "mean_absolute_difference_in_changes_between_members_as_percent_of_their_mean_size": 12.2}, "HSE06, relaxed against r²SCAN": {"on_each_member's_sign": {"agree": 2, "disagree": 0, "too_close_to_tell": 2}, "on_each_pair's_order": {"agree": 5, "disagree": 0, "too_close_to_tell": 1}, "mean_difference": -0.235, "mean_absolute_difference_as_percent_of_the_mean_size": 30.8, "mean_absolute_difference_in_changes_between_members_as_percent_of_their_mean_size": 8.6}}}, {"quantity": "the mean over sites of the highest filled Kohn–Sham level with over 8% on H, where that is near or over the valence edge, at charge −1, from the conduction edge, in eV", "methods_and_checks": ["Plane-wave PAW DFT, in periodic amorphous cells of 52 to 72 metal atoms that a learned potential quenched and r²SCAN relaxed. r²SCAN found the structures, and the hybrids are single points there. DD-PBE0 has 1/ε∞ of exact exchange, and HISS is a double range-separated hybrid. \"HSE06, relaxed\" is no single point, but has each structure converged again in HSE06. At each charge DFT relaxed starting structures about the site, and for a full shell that stayed there a learned potential proposed more. The lowest form at the site was taken, which needn't be the lowest in the cell. Where hops were searched, it then settled, step by step, into any lower minimum that it reaches with its electrons kept, either over less than 0.2 eV or, if that minimum is no hop away, by a way no higher than its lowest hop. Values are for the settled form unless they say otherwise. H was searched throughout one sphere, of radius 3.5 Å about an O, so its forms lie at different places. At +1 it's a hydroxyl. At −1 it was searched as H⁻ on metal, and separately as a hydroxyl beside two electrons that metals trap within 4.2 Å of the H, and a level takes the lower of those in each method unless it says otherwise. That second search mostly began by drawing two metals together as the O between them made way, or by making room for a lone pair on any Sn, Sb or Ge. It had no learned potential, hops or settling, so how fast its form arises is unknown, and charge 0 wasn't started from it. A formation energy has the Fermi level at the conduction edge, counts O from ½O₂ and H from ½H₂ at rest, and has Kumagai and Oba's correction for a charge's images. A level (q/q′) is the Fermi level at which those charges tie. Levels are counted from the same method's conduction edge in the perfect cell, with its atoms at rest, so a negative one is in the gap and a positive one in the band. A site that has no such form, as one that traps nothing, has no value. Two sites of a cell that give the same values, as where they lead to one form, count once. The methods share their sites, so they can agree on a difference that is only the sites' scatter, and the margin is only about one standard error of a difference. A random sample of defects was repeated, across some tens of amorphous oxides of In or Sn with various other cations. From each method's conduction edge, 136 levels lay on average 0.53 eV higher in r²SCAN than in the RPA with G₀W₀'s edge, and 0.38 higher in HSE06 (20 and 14% of G₀W₀'s gap). DD-PBE0's and HISS's differed from the RPA's by 2 and 4% of it (root mean squares), though their gaps are 19 and 23% wider. None of those was a one-electron level, or that of a hydroxyl's own search. Shallow forms may ionise in a larger cell. Nothing that this method gives for defects in this film has been checked against measurements. Against six measured amorphous oxides with Sn or Mg, HSE06's gaps were on average 31% too narrow, and HISS's and DD-PBE0's 12 and 15% off (root mean squares). What follows is of the same method in oxides of In, Ga and Zn alone. We found no measured thermodynamic level or formation energy of this defect in an amorphous film, so those and their trends with composition are unchecked. r²SCAN and HSE06 make H a shallow donor in crystalline ZnO, In₂O₃ and β-Ga₂O₃, as H or muonium is observed to be, while DD-PBE0 and HISS put its (+1/−1) level 0.3 eV under β-Ga₂O₃'s conduction edge. In dense amorphous InGaZnO₄ each method makes the lowest H⁺ stabler than the lowest H⁻ up to the conduction edge, in all eight cells, and in HSE06 no neutral atom was stable at any of 58 sites, as measured carriers and muons imply. A hydroxyl beside two trapped electrons, which was searched after that check, is stabler than the cell's lowest H⁺ at the edge in one of them in DD-PBE0 and HISS, and in none in r²SCAN or HSE06. With no bar set, H⁻'s filled level there (at the 50 or so sites where it stood out from the valence band) was on average 27% shallower in HSE06 than a measured state that grows with H but may be OH's, and 3 to 6% deeper in HISS and DD-PBE0. Five of hydrogen's harmonic wavenumbers in crystalline ZnO and In₂O₃ were 5.3% from measured ones in r²SCAN (root mean square, with the stretches' anharmonicity taken out), which just misses our bar of 5%. HSE06's gap of amorphous InGaZnO₄ is 21% under measured ones, and DD-PBE0's and HISS's are 8 to 9% over."], "members": [{"member": "Ga:Sn = 1:1, in cells of 154 atoms, cooled at 30 K/ps", "note": "Over 8 of 12 sites, with a standard error of about 0.08. It leaves out any site whose level is buried in the valence band in one of these methods, and so may be too shallow.", "r²SCAN": -1.11, "HSE06": -1.98, "DD-PBE0": -2.93, "HISS": -2.82, "HSE06, relaxed": -2.05}, {"member": "In:Ga:Sn = 1:1:1, in cells of 152 atoms, cooled at 30 K/ps", "note": "Over 7 of 12 sites, with a standard error of about 0.10. It leaves out any site whose level is buried in the valence band in one of these methods, and so may be too shallow.", "r²SCAN": -1.01, "HSE06": -1.85, "DD-PBE0": -2.71, "HISS": -2.69, "HSE06, relaxed": -1.9}, {"member": "In:Ga:Sn = 4:1:1, in cells of 155 atoms, cooled at 30 K/ps", "note": "Over 15 of 18 sites, with a standard error of about 0.05. It leaves out any site whose level is buried in the valence band in one of these methods, and so may be too shallow.", "r²SCAN": -0.81, "HSE06": -1.61, "DD-PBE0": -2.33, "HISS": -2.42, "HSE06, relaxed": -1.71}, {"member": "In₂O₃, in cells of 150 atoms, cooled at 30 K/ps", "note": "Over 16 of 18 sites, with a standard error of about 0.05. It leaves out any site whose level is buried in the valence band in one of these methods, and so may be too shallow.", "HSE06": -1.42, "DD-PBE0": -2.0, "HISS": -2.21, "HSE06, relaxed": -1.49}], "agreement": {"margin": 0.14, "all methods": {"on_each_member's_sign": {"agree": 4, "disagree": 0}, "on_each_pair's_order": {"agree": 5, "disagree": 0, "too_close_to_tell": 1}}, "DD-PBE0 against HSE06": {"on_each_member's_sign": {"agree": 4, "disagree": 0}, "on_each_pair's_order": {"agree": 5, "disagree": 0, "too_close_to_tell": 1}, "mean_difference": -0.778, "mean_absolute_difference_as_percent_of_the_mean_size": 45.3, "mean_absolute_difference_in_changes_between_members_as_percent_of_their_mean_size": 65.1}, "HISS against HSE06": {"on_each_member's_sign": {"agree": 4, "disagree": 0}, "on_each_pair's_order": {"agree": 5, "disagree": 0, "too_close_to_tell": 1}, "mean_difference": -0.82, "mean_absolute_difference_as_percent_of_the_mean_size": 47.8, "mean_absolute_difference_in_changes_between_members_as_percent_of_their_mean_size": 9.4}, "HSE06, relaxed against HSE06": {"on_each_member's_sign": {"agree": 4, "disagree": 0}, "on_each_pair's_order": {"agree": 5, "disagree": 0, "too_close_to_tell": 1}, "mean_difference": -0.0725, "mean_absolute_difference_as_percent_of_the_mean_size": 4.2, "mean_absolute_difference_in_changes_between_members_as_percent_of_their_mean_size": 7.8}, "r²SCAN against HSE06": {"on_each_member's_sign": {"agree": 3, "disagree": 0}, "on_each_pair's_order": {"agree": 2, "disagree": 0, "too_close_to_tell": 1}, "mean_difference": 0.837, "mean_absolute_difference_as_percent_of_the_mean_size": 46.1, "mean_absolute_difference_in_changes_between_members_as_percent_of_their_mean_size": 18.9}}}, {"quantity": "the mean over sites of the trapped electrons' Kohn–Sham level, where it's the highest filled one, at charge −1, from the conduction edge, in eV", "methods_and_checks": ["Plane-wave PAW DFT, in periodic amorphous cells of 52 to 72 metal atoms that a learned potential quenched and r²SCAN relaxed. r²SCAN found the structures, and the hybrids are single points there. DD-PBE0 has 1/ε∞ of exact exchange, and HISS is a double range-separated hybrid. \"HSE06, relaxed\" is no single point, but has each structure converged again in HSE06. At each charge DFT relaxed starting structures about the site, and for a full shell that stayed there a learned potential proposed more. The lowest form at the site was taken, which needn't be the lowest in the cell. Where hops were searched, it then settled, step by step, into any lower minimum that it reaches with its electrons kept, either over less than 0.2 eV or, if that minimum is no hop away, by a way no higher than its lowest hop. Values are for the settled form unless they say otherwise. H was searched throughout one sphere, of radius 3.5 Å about an O, so its forms lie at different places. At +1 it's a hydroxyl. At −1 it was searched as H⁻ on metal, and separately as a hydroxyl beside two electrons that metals trap within 4.2 Å of the H, and a level takes the lower of those in each method unless it says otherwise. That second search mostly began by drawing two metals together as the O between them made way, or by making room for a lone pair on any Sn, Sb or Ge. It had no learned potential, hops or settling, so how fast its form arises is unknown, and charge 0 wasn't started from it. A formation energy has the Fermi level at the conduction edge, counts O from ½O₂ and H from ½H₂ at rest, and has Kumagai and Oba's correction for a charge's images. A level (q/q′) is the Fermi level at which those charges tie. Levels are counted from the same method's conduction edge in the perfect cell, with its atoms at rest, so a negative one is in the gap and a positive one in the band. A site that has no such form, as one that traps nothing, has no value. Two sites of a cell that give the same values, as where they lead to one form, count once. The methods share their sites, so they can agree on a difference that is only the sites' scatter, and the margin is only about one standard error of a difference. A random sample of defects was repeated, across some tens of amorphous oxides of In or Sn with various other cations. From each method's conduction edge, 136 levels lay on average 0.53 eV higher in r²SCAN than in the RPA with G₀W₀'s edge, and 0.38 higher in HSE06 (20 and 14% of G₀W₀'s gap). DD-PBE0's and HISS's differed from the RPA's by 2 and 4% of it (root mean squares), though their gaps are 19 and 23% wider. None of those was a one-electron level, or that of a hydroxyl's own search. Shallow forms may ionise in a larger cell. Nothing that this method gives for defects in this film has been checked against measurements. Against six measured amorphous oxides with Sn or Mg, HSE06's gaps were on average 31% too narrow, and HISS's and DD-PBE0's 12 and 15% off (root mean squares). What follows is of the same method in oxides of In, Ga and Zn alone. We found no measured thermodynamic level or formation energy of this defect in an amorphous film, so those and their trends with composition are unchecked. r²SCAN and HSE06 make H a shallow donor in crystalline ZnO, In₂O₃ and β-Ga₂O₃, as H or muonium is observed to be, while DD-PBE0 and HISS put its (+1/−1) level 0.3 eV under β-Ga₂O₃'s conduction edge. In dense amorphous InGaZnO₄ each method makes the lowest H⁺ stabler than the lowest H⁻ up to the conduction edge, in all eight cells, and in HSE06 no neutral atom was stable at any of 58 sites, as measured carriers and muons imply. A hydroxyl beside two trapped electrons, which was searched after that check, is stabler than the cell's lowest H⁺ at the edge in one of them in DD-PBE0 and HISS, and in none in r²SCAN or HSE06. With no bar set, H⁻'s filled level there (at the 50 or so sites where it stood out from the valence band) was on average 27% shallower in HSE06 than a measured state that grows with H but may be OH's, and 3 to 6% deeper in HISS and DD-PBE0. Five of hydrogen's harmonic wavenumbers in crystalline ZnO and In₂O₃ were 5.3% from measured ones in r²SCAN (root mean square, with the stretches' anharmonicity taken out), which just misses our bar of 5%. HSE06's gap of amorphous InGaZnO₄ is 21% under measured ones, and DD-PBE0's and HISS's are 8 to 9% over."], "members": [{"member": "Ga:Sn = 1:1, in cells of 154 atoms, cooled at 30 K/ps", "note": "Over 12 of 12 sites, with a standard error of about 0.12. It leaves out any site whose level is buried in the valence band in one of these methods, and so may be too shallow. At 6 of those 12 sites it rests on a form that is shallow in r²SCAN, with a filled level over the conduction edge or within 0.3 eV of it, and half or more of such forms ionised in a larger cell of an In–Ga–Zn oxide.", "r²SCAN": -0.3, "HSE06": -0.87, "DD-PBE0": -1.74, "HISS": -1.39, "HSE06, relaxed": -1.04}, {"member": "In:Ga:Sn = 1:1:1, in cells of 152 atoms, cooled at 30 K/ps", "note": "Over 12 of 12 sites, with a standard error of about 0.11. It leaves out any site whose level is buried in the valence band in one of these methods, and so may be too shallow. At 5 of those 12 sites it rests on a form that is shallow in r²SCAN, with a filled level over the conduction edge or within 0.3 eV of it, and half or more of such forms ionised in a larger cell of an In–Ga–Zn oxide.", "r²SCAN": -0.41, "HSE06": -0.99, "DD-PBE0": -1.79, "HISS": -1.55, "HSE06, relaxed": -1.12}, {"member": "In:Ga:Sn = 4:1:1, in cells of 155 atoms, cooled at 30 K/ps", "note": "Over 15 of 18 sites, with a standard error of about 0.12. It leaves out any site whose level is buried in the valence band in one of these methods, and so may be too shallow. At 9 of those 15 sites it rests on a form that is shallow in r²SCAN, with a filled level over the conduction edge or within 0.3 eV of it, and half or more of such forms ionised in a larger cell of an In–Ga–Zn oxide.", "r²SCAN": -0.19, "HSE06": -0.67, "DD-PBE0": -1.34, "HISS": -1.15, "HSE06, relaxed": -0.85}, {"member": "In₂O₃, in cells of 150 atoms, cooled at 30 K/ps", "note": "Over 16 of 18 sites, with a standard error of about 0.07. It leaves out any site whose level is buried in the valence band in one of these methods, and so may be too shallow. At 15 of those 16 sites it rests on a form that is shallow in r²SCAN, with a filled level over the conduction edge or within 0.3 eV of it, and half or more of such forms ionised in a larger cell of an In–Ga–Zn oxide.", "r²SCAN": 0.03, "HSE06": -0.4, "DD-PBE0": -0.96, "HISS": -0.86, "HSE06, relaxed": -0.57}], "agreement": {"margin": 0.17, "all methods": {"on_each_member's_sign": {"agree": 3, "disagree": 0, "too_close_to_tell": 1}, "on_each_pair's_order": {"agree": 4, "disagree": 0, "too_close_to_tell": 2}}, "HSE06 against r²SCAN": {"on_each_member's_sign": {"agree": 3, "disagree": 0, "too_close_to_tell": 1}, "on_each_pair's_order": {"agree": 4, "disagree": 0, "too_close_to_tell": 2}, "mean_difference": -0.515, "mean_absolute_difference_as_percent_of_the_mean_size": 221.5, "mean_absolute_difference_in_changes_between_members_as_percent_of_their_mean_size": 37.8}, "DD-PBE0 against r²SCAN": {"on_each_member's_sign": {"agree": 3, "disagree": 0, "too_close_to_tell": 1}, "on_each_pair's_order": {"agree": 4, "disagree": 0, "too_close_to_tell": 2}, "mean_difference": -1.24, "mean_absolute_difference_as_percent_of_the_mean_size": 533.3, "mean_absolute_difference_in_changes_between_members_as_percent_of_their_mean_size": 110.5}, "HISS against r²SCAN": {"on_each_member's_sign": {"agree": 3, "disagree": 0, "too_close_to_tell": 1}, "on_each_pair's_order": {"agree": 4, "disagree": 0, "too_close_to_tell": 2}, "mean_difference": -1.02, "mean_absolute_difference_as_percent_of_the_mean_size": 438.7, "mean_absolute_difference_in_changes_between_members_as_percent_of_their_mean_size": 61.5}, "HSE06, relaxed against r²SCAN": {"on_each_member's_sign": {"agree": 3, "disagree": 0, "too_close_to_tell": 1}, "on_each_pair's_order": {"agree": 4, "disagree": 0, "too_close_to_tell": 2}, "mean_difference": -0.677, "mean_absolute_difference_as_percent_of_the_mean_size": 291.4, "mean_absolute_difference_in_changes_between_members_as_percent_of_their_mean_size": 32.9}}}, {"quantity": "the mean over sites of the level (+1/−1) from the conduction edge with H⁻ alone at −1, in eV", "methods_and_checks": ["Plane-wave PAW DFT, in periodic amorphous cells of 52 to 72 metal atoms that a learned potential quenched and r²SCAN relaxed. r²SCAN found the structures, and the hybrids are single points there. DD-PBE0 has 1/ε∞ of exact exchange, and HISS is a double range-separated hybrid. \"HSE06, relaxed\" is no single point, but has each structure converged again in HSE06. At each charge DFT relaxed starting structures about the site, and for a full shell that stayed there a learned potential proposed more. The lowest form at the site was taken, which needn't be the lowest in the cell. Where hops were searched, it then settled, step by step, into any lower minimum that it reaches with its electrons kept, either over less than 0.2 eV or, if that minimum is no hop away, by a way no higher than its lowest hop. Values are for the settled form unless they say otherwise. H was searched throughout one sphere, of radius 3.5 Å about an O, so its forms lie at different places. At +1 it's a hydroxyl. At −1 it was searched as H⁻ on metal, and separately as a hydroxyl beside two electrons that metals trap within 4.2 Å of the H, and a level takes the lower of those in each method unless it says otherwise. That second search mostly began by drawing two metals together as the O between them made way, or by making room for a lone pair on any Sn, Sb or Ge. It had no learned potential, hops or settling, so how fast its form arises is unknown, and charge 0 wasn't started from it. A formation energy has the Fermi level at the conduction edge, counts O from ½O₂ and H from ½H₂ at rest, and has Kumagai and Oba's correction for a charge's images. A level (q/q′) is the Fermi level at which those charges tie. Levels are counted from the same method's conduction edge in the perfect cell, with its atoms at rest, so a negative one is in the gap and a positive one in the band. A site that has no such form, as one that traps nothing, has no value. Two sites of a cell that give the same values, as where they lead to one form, count once. The methods share their sites, so they can agree on a difference that is only the sites' scatter, and the margin is only about one standard error of a difference. A random sample of defects was repeated, across some tens of amorphous oxides of In or Sn with various other cations. From each method's conduction edge, 136 levels lay on average 0.53 eV higher in r²SCAN than in the RPA with G₀W₀'s edge, and 0.38 higher in HSE06 (20 and 14% of G₀W₀'s gap). DD-PBE0's and HISS's differed from the RPA's by 2 and 4% of it (root mean squares), though their gaps are 19 and 23% wider. None of those was a one-electron level, or that of a hydroxyl's own search. Shallow forms may ionise in a larger cell. Nothing that this method gives for defects in this film has been checked against measurements. Against six measured amorphous oxides with Sn or Mg, HSE06's gaps were on average 31% too narrow, and HISS's and DD-PBE0's 12 and 15% off (root mean squares). What follows is of the same method in oxides of In, Ga and Zn alone. We found no measured thermodynamic level or formation energy of this defect in an amorphous film, so those and their trends with composition are unchecked. r²SCAN and HSE06 make H a shallow donor in crystalline ZnO, In₂O₃ and β-Ga₂O₃, as H or muonium is observed to be, while DD-PBE0 and HISS put its (+1/−1) level 0.3 eV under β-Ga₂O₃'s conduction edge. In dense amorphous InGaZnO₄ each method makes the lowest H⁺ stabler than the lowest H⁻ up to the conduction edge, in all eight cells, and in HSE06 no neutral atom was stable at any of 58 sites, as measured carriers and muons imply. A hydroxyl beside two trapped electrons, which was searched after that check, is stabler than the cell's lowest H⁺ at the edge in one of them in DD-PBE0 and HISS, and in none in r²SCAN or HSE06. With no bar set, H⁻'s filled level there (at the 50 or so sites where it stood out from the valence band) was on average 27% shallower in HSE06 than a measured state that grows with H but may be OH's, and 3 to 6% deeper in HISS and DD-PBE0. Five of hydrogen's harmonic wavenumbers in crystalline ZnO and In₂O₃ were 5.3% from measured ones in r²SCAN (root mean square, with the stretches' anharmonicity taken out), which just misses our bar of 5%. HSE06's gap of amorphous InGaZnO₄ is 21% under measured ones, and DD-PBE0's and HISS's are 8 to 9% over."], "members": [{"member": "Ga:Sn = 1:1, in cells of 154 atoms, cooled at 30 K/ps", "note": "Over 11 of 12 sites, with a standard error of about 0.07.", "r²SCAN": 1.21, "HSE06": 1.05, "DD-PBE0": 0.63, "HISS": 0.67, "HSE06, relaxed": 0.99}, {"member": "In:Ga:Sn = 1:1:1, in cells of 152 atoms, cooled at 30 K/ps", "note": "Over 11 of 12 sites, with a standard error of about 0.06.", "r²SCAN": 1.37, "HSE06": 1.23, "DD-PBE0": 0.84, "HISS": 0.85, "HSE06, relaxed": 1.17}, {"member": "In:Ga:Sn = 4:1:1, in cells of 155 atoms, cooled at 30 K/ps", "note": "Over 17 of 18 sites, with a standard error of about 0.06.", "r²SCAN": 1.54, "HSE06": 1.42, "DD-PBE0": 1.09, "HISS": 1.04, "HSE06, relaxed": 1.36}, {"member": "In₂O₃, in cells of 150 atoms, cooled at 30 K/ps", "note": "Over 16 of 18 sites, with a standard error of about 0.05.", "r²SCAN": 1.66, "HSE06": 1.56, "DD-PBE0": 1.3, "HISS": 1.18, "HSE06, relaxed": 1.52}], "agreement": {"margin": 0.09, "all methods": {"on_each_member's_sign": {"agree": 4, "disagree": 0}, "on_each_pair's_order": {"agree": 6, "disagree": 0}}, "HSE06 against r²SCAN": {"on_each_member's_sign": {"agree": 4, "disagree": 0}, "on_each_pair's_order": {"agree": 6, "disagree": 0}, "mean_difference": -0.13, "mean_absolute_difference_as_percent_of_the_mean_size": 9.0, "mean_absolute_difference_in_changes_between_members_as_percent_of_their_mean_size": 13.2}, "DD-PBE0 against r²SCAN": {"on_each_member's_sign": {"agree": 4, "disagree": 0}, "on_each_pair's_order": {"agree": 6, "disagree": 0}, "mean_difference": -0.48, "mean_absolute_difference_as_percent_of_the_mean_size": 33.2, "mean_absolute_difference_in_changes_between_members_as_percent_of_their_mean_size": 48.7}, "HISS against r²SCAN": {"on_each_member's_sign": {"agree": 4, "disagree": 0}, "on_each_pair's_order": {"agree": 6, "disagree": 0}, "mean_difference": -0.51, "mean_absolute_difference_as_percent_of_the_mean_size": 35.3, "mean_absolute_difference_in_changes_between_members_as_percent_of_their_mean_size": 13.2}, "HSE06, relaxed against r²SCAN": {"on_each_member's_sign": {"agree": 4, "disagree": 0}, "on_each_pair's_order": {"agree": 6, "disagree": 0}, "mean_difference": -0.185, "mean_absolute_difference_as_percent_of_the_mean_size": 12.8, "mean_absolute_difference_in_changes_between_members_as_percent_of_their_mean_size": 17.1}}}, {"quantity": "the mean over sites of the formation energy at charge −1 with H⁻ alone, in eV", "methods_and_checks": ["Plane-wave PAW DFT, in periodic amorphous cells of 52 to 72 metal atoms that a learned potential quenched and r²SCAN relaxed. r²SCAN found the structures, and the hybrids are single points there. DD-PBE0 has 1/ε∞ of exact exchange, and HISS is a double range-separated hybrid. \"HSE06, relaxed\" is no single point, but has each structure converged again in HSE06. At each charge DFT relaxed starting structures about the site, and for a full shell that stayed there a learned potential proposed more. The lowest form at the site was taken, which needn't be the lowest in the cell. Where hops were searched, it then settled, step by step, into any lower minimum that it reaches with its electrons kept, either over less than 0.2 eV or, if that minimum is no hop away, by a way no higher than its lowest hop. Values are for the settled form unless they say otherwise. H was searched throughout one sphere, of radius 3.5 Å about an O, so its forms lie at different places. At +1 it's a hydroxyl. At −1 it was searched as H⁻ on metal, and separately as a hydroxyl beside two electrons that metals trap within 4.2 Å of the H, and a level takes the lower of those in each method unless it says otherwise. That second search mostly began by drawing two metals together as the O between them made way, or by making room for a lone pair on any Sn, Sb or Ge. It had no learned potential, hops or settling, so how fast its form arises is unknown, and charge 0 wasn't started from it. A formation energy has the Fermi level at the conduction edge, counts O from ½O₂ and H from ½H₂ at rest, and has Kumagai and Oba's correction for a charge's images. A level (q/q′) is the Fermi level at which those charges tie. Levels are counted from the same method's conduction edge in the perfect cell, with its atoms at rest, so a negative one is in the gap and a positive one in the band. A site that has no such form, as one that traps nothing, has no value. Two sites of a cell that give the same values, as where they lead to one form, count once. The methods share their sites, so they can agree on a difference that is only the sites' scatter, and the margin is only about one standard error of a difference. A random sample of defects was repeated, across some tens of amorphous oxides of In or Sn with various other cations. From each method's conduction edge, 136 levels lay on average 0.53 eV higher in r²SCAN than in the RPA with G₀W₀'s edge, and 0.38 higher in HSE06 (20 and 14% of G₀W₀'s gap). DD-PBE0's and HISS's differed from the RPA's by 2 and 4% of it (root mean squares), though their gaps are 19 and 23% wider. None of those was a one-electron level, or that of a hydroxyl's own search. Shallow forms may ionise in a larger cell. Nothing that this method gives for defects in this film has been checked against measurements. Against six measured amorphous oxides with Sn or Mg, HSE06's gaps were on average 31% too narrow, and HISS's and DD-PBE0's 12 and 15% off (root mean squares). What follows is of the same method in oxides of In, Ga and Zn alone. We found no measured thermodynamic level or formation energy of this defect in an amorphous film, so those and their trends with composition are unchecked. r²SCAN and HSE06 make H a shallow donor in crystalline ZnO, In₂O₃ and β-Ga₂O₃, as H or muonium is observed to be, while DD-PBE0 and HISS put its (+1/−1) level 0.3 eV under β-Ga₂O₃'s conduction edge. In dense amorphous InGaZnO₄ each method makes the lowest H⁺ stabler than the lowest H⁻ up to the conduction edge, in all eight cells, and in HSE06 no neutral atom was stable at any of 58 sites, as measured carriers and muons imply. A hydroxyl beside two trapped electrons, which was searched after that check, is stabler than the cell's lowest H⁺ at the edge in one of them in DD-PBE0 and HISS, and in none in r²SCAN or HSE06. With no bar set, H⁻'s filled level there (at the 50 or so sites where it stood out from the valence band) was on average 27% shallower in HSE06 than a measured state that grows with H but may be OH's, and 3 to 6% deeper in HISS and DD-PBE0. Five of hydrogen's harmonic wavenumbers in crystalline ZnO and In₂O₃ were 5.3% from measured ones in r²SCAN (root mean square, with the stretches' anharmonicity taken out), which just misses our bar of 5%. HSE06's gap of amorphous InGaZnO₄ is 21% under measured ones, and DD-PBE0's and HISS's are 8 to 9% over."], "members": [{"member": "Ga:Sn = 1:1, in cells of 154 atoms, cooled at 30 K/ps", "note": "Over 12 of 12 sites, with a standard error of about 0.10.", "r²SCAN": 1.38, "HSE06": 1.21, "DD-PBE0": 0.77, "HISS": 0.73, "HSE06, relaxed": 1.15}, {"member": "In:Ga:Sn = 1:1:1, in cells of 152 atoms, cooled at 30 K/ps", "note": "Over 11 of 12 sites, with a standard error of about 0.10.", "r²SCAN": 1.56, "HSE06": 1.4, "DD-PBE0": 1.01, "HISS": 0.98, "HSE06, relaxed": 1.37}, {"member": "In:Ga:Sn = 4:1:1, in cells of 155 atoms, cooled at 30 K/ps", "note": "Over 18 of 18 sites, with a standard error of about 0.09.", "r²SCAN": 1.69, "HSE06": 1.54, "DD-PBE0": 1.21, "HISS": 1.1, "HSE06, relaxed": 1.48}, {"member": "In₂O₃, in cells of 150 atoms, cooled at 30 K/ps", "note": "Over 17 of 18 sites, with a standard error of about 0.09.", "r²SCAN": 1.9, "HSE06": 1.79, "DD-PBE0": 1.53, "HISS": 1.38, "HSE06, relaxed": 1.75}], "agreement": {"margin": 0.14, "all methods": {"on_each_member's_sign": {"agree": 4, "disagree": 0}, "on_each_pair's_order": {"agree": 5, "disagree": 0, "too_close_to_tell": 1}}, "HSE06 against r²SCAN": {"on_each_member's_sign": {"agree": 4, "disagree": 0}, "on_each_pair's_order": {"agree": 5, "disagree": 0, "too_close_to_tell": 1}, "mean_difference": -0.147, "mean_absolute_difference_as_percent_of_the_mean_size": 9.0, "mean_absolute_difference_in_changes_between_members_as_percent_of_their_mean_size": 11.2}, "DD-PBE0 against r²SCAN": {"on_each_member's_sign": {"agree": 4, "disagree": 0}, "on_each_pair's_order": {"agree": 5, "disagree": 0, "too_close_to_tell": 1}, "mean_difference": -0.502, "mean_absolute_difference_as_percent_of_the_mean_size": 30.8, "mean_absolute_difference_in_changes_between_members_as_percent_of_their_mean_size": 46.7}, "HISS against r²SCAN": {"on_each_member's_sign": {"agree": 4, "disagree": 0}, "on_each_pair's_order": {"agree": 5, "disagree": 0, "too_close_to_tell": 1}, "mean_difference": -0.585, "mean_absolute_difference_as_percent_of_the_mean_size": 35.8, "mean_absolute_difference_in_changes_between_members_as_percent_of_their_mean_size": 23.7}, "HSE06, relaxed against r²SCAN": {"on_each_member's_sign": {"agree": 4, "disagree": 0}, "on_each_pair's_order": {"agree": 5, "disagree": 0, "too_close_to_tell": 1}, "mean_difference": -0.195, "mean_absolute_difference_as_percent_of_the_mean_size": 11.9, "mean_absolute_difference_in_changes_between_members_as_percent_of_their_mean_size": 15.4}}}, {"quantity": "the mean over sites of the energy at charge −1 of the hydroxyl beside trapped electrons, over H⁻'s, in eV", "methods_and_checks": ["Plane-wave PAW DFT, in periodic amorphous cells of 52 to 72 metal atoms that a learned potential quenched and r²SCAN relaxed. r²SCAN found the structures, and the hybrids are single points there. DD-PBE0 has 1/ε∞ of exact exchange, and HISS is a double range-separated hybrid. \"HSE06, relaxed\" is no single point, but has each structure converged again in HSE06. At each charge DFT relaxed starting structures about the site, and for a full shell that stayed there a learned potential proposed more. The lowest form at the site was taken, which needn't be the lowest in the cell. Where hops were searched, it then settled, step by step, into any lower minimum that it reaches with its electrons kept, either over less than 0.2 eV or, if that minimum is no hop away, by a way no higher than its lowest hop. Values are for the settled form unless they say otherwise. H was searched throughout one sphere, of radius 3.5 Å about an O, so its forms lie at different places. At +1 it's a hydroxyl. At −1 it was searched as H⁻ on metal, and separately as a hydroxyl beside two electrons that metals trap within 4.2 Å of the H, and a level takes the lower of those in each method unless it says otherwise. That second search mostly began by drawing two metals together as the O between them made way, or by making room for a lone pair on any Sn, Sb or Ge. It had no learned potential, hops or settling, so how fast its form arises is unknown, and charge 0 wasn't started from it. A formation energy has the Fermi level at the conduction edge, counts O from ½O₂ and H from ½H₂ at rest, and has Kumagai and Oba's correction for a charge's images. A level (q/q′) is the Fermi level at which those charges tie. Levels are counted from the same method's conduction edge in the perfect cell, with its atoms at rest, so a negative one is in the gap and a positive one in the band. A site that has no such form, as one that traps nothing, has no value. Two sites of a cell that give the same values, as where they lead to one form, count once. The methods share their sites, so they can agree on a difference that is only the sites' scatter, and the margin is only about one standard error of a difference. A random sample of defects was repeated, across some tens of amorphous oxides of In or Sn with various other cations. From each method's conduction edge, 136 levels lay on average 0.53 eV higher in r²SCAN than in the RPA with G₀W₀'s edge, and 0.38 higher in HSE06 (20 and 14% of G₀W₀'s gap). DD-PBE0's and HISS's differed from the RPA's by 2 and 4% of it (root mean squares), though their gaps are 19 and 23% wider. None of those was a one-electron level, or that of a hydroxyl's own search. Shallow forms may ionise in a larger cell. Nothing that this method gives for defects in this film has been checked against measurements. Against six measured amorphous oxides with Sn or Mg, HSE06's gaps were on average 31% too narrow, and HISS's and DD-PBE0's 12 and 15% off (root mean squares). What follows is of the same method in oxides of In, Ga and Zn alone. We found no measured thermodynamic level or formation energy of this defect in an amorphous film, so those and their trends with composition are unchecked. r²SCAN and HSE06 make H a shallow donor in crystalline ZnO, In₂O₃ and β-Ga₂O₃, as H or muonium is observed to be, while DD-PBE0 and HISS put its (+1/−1) level 0.3 eV under β-Ga₂O₃'s conduction edge. In dense amorphous InGaZnO₄ each method makes the lowest H⁺ stabler than the lowest H⁻ up to the conduction edge, in all eight cells, and in HSE06 no neutral atom was stable at any of 58 sites, as measured carriers and muons imply. A hydroxyl beside two trapped electrons, which was searched after that check, is stabler than the cell's lowest H⁺ at the edge in one of them in DD-PBE0 and HISS, and in none in r²SCAN or HSE06. With no bar set, H⁻'s filled level there (at the 50 or so sites where it stood out from the valence band) was on average 27% shallower in HSE06 than a measured state that grows with H but may be OH's, and 3 to 6% deeper in HISS and DD-PBE0. Five of hydrogen's harmonic wavenumbers in crystalline ZnO and In₂O₃ were 5.3% from measured ones in r²SCAN (root mean square, with the stretches' anharmonicity taken out), which just misses our bar of 5%. HSE06's gap of amorphous InGaZnO₄ is 21% under measured ones, and DD-PBE0's and HISS's are 8 to 9% over."], "members": [{"member": "Ga:Sn = 1:1, in cells of 154 atoms, cooled at 30 K/ps", "note": "Over 12 of 12 sites, with a standard error of about 0.13. At 6 of those 12 sites it rests on a form that is shallow in r²SCAN, with a filled level over the conduction edge or within 0.3 eV of it, and half or more of such forms ionised in a larger cell of an In–Ga–Zn oxide.", "r²SCAN": -1.1, "HSE06": -1.18, "DD-PBE0": -1.14, "HISS": -1.0, "HSE06, relaxed": -1.19}, {"member": "In:Ga:Sn = 1:1:1, in cells of 152 atoms, cooled at 30 K/ps", "note": "Over 11 of 12 sites, with a standard error of about 0.05. At 5 of those 11 sites it rests on a form that is shallow in r²SCAN, with a filled level over the conduction edge or within 0.3 eV of it, and half or more of such forms ionised in a larger cell of an In–Ga–Zn oxide.", "r²SCAN": -1.1, "HSE06": -1.1, "DD-PBE0": -1.08, "HISS": -0.93, "HSE06, relaxed": -1.12}, {"member": "In:Ga:Sn = 4:1:1, in cells of 155 atoms, cooled at 30 K/ps", "note": "Over 15 of 18 sites, with a standard error of about 0.10. At 9 of those 15 sites it rests on a form that is shallow in r²SCAN, with a filled level over the conduction edge or within 0.3 eV of it, and half or more of such forms ionised in a larger cell of an In–Ga–Zn oxide.", "r²SCAN": -0.76, "HSE06": -0.76, "DD-PBE0": -0.74, "HISS": -0.53, "HSE06, relaxed": -0.77}, {"member": "In₂O₃, in cells of 150 atoms, cooled at 30 K/ps", "note": "Over 15 of 18 sites, with a standard error of about 0.15. At 14 of those 15 sites it rests on a form that is shallow in r²SCAN, with a filled level over the conduction edge or within 0.3 eV of it, and half or more of such forms ionised in a larger cell of an In–Ga–Zn oxide.", "r²SCAN": -0.26, "HSE06": -0.35, "DD-PBE0": -0.34, "HISS": -0.18, "HSE06, relaxed": -0.37}], "agreement": {"margin": 0.21, "all methods": {"on_each_member's_sign": {"agree": 3, "disagree": 0, "too_close_to_tell": 1}, "on_each_pair's_order": {"agree": 5, "disagree": 0, "too_close_to_tell": 1}}, "HSE06 against r²SCAN": {"on_each_member's_sign": {"agree": 4, "disagree": 0}, "on_each_pair's_order": {"agree": 5, "disagree": 0, "too_close_to_tell": 1}, "mean_difference": -0.0425, "mean_absolute_difference_as_percent_of_the_mean_size": 5.3, "mean_absolute_difference_in_changes_between_members_as_percent_of_their_mean_size": 12.2}, "DD-PBE0 against r²SCAN": {"on_each_member's_sign": {"agree": 4, "disagree": 0}, "on_each_pair's_order": {"agree": 5, "disagree": 0, "too_close_to_tell": 1}, "mean_difference": -0.02, "mean_absolute_difference_as_percent_of_the_mean_size": 5.0, "mean_absolute_difference_in_changes_between_members_as_percent_of_their_mean_size": 12.6}, "HISS against r²SCAN": {"on_each_member's_sign": {"agree": 3, "disagree": 0, "too_close_to_tell": 1}, "on_each_pair's_order": {"agree": 5, "disagree": 0, "too_close_to_tell": 1}, "mean_difference": 0.145, "mean_absolute_difference_as_percent_of_the_mean_size": 18.0, "mean_absolute_difference_in_changes_between_members_as_percent_of_their_mean_size": 18.2}, "HSE06, relaxed against r²SCAN": {"on_each_member's_sign": {"agree": 4, "disagree": 0}, "on_each_pair's_order": {"agree": 5, "disagree": 0, "too_close_to_tell": 1}, "mean_difference": -0.0575, "mean_absolute_difference_as_percent_of_the_mean_size": 7.1, "mean_absolute_difference_in_changes_between_members_as_percent_of_their_mean_size": 12.9}}}, {"quantity": "the mean over sites of the barrier of the lowest hop found at charge +1 (the proton moves to another O), in eV", "methods_and_checks": ["Plane-wave PAW DFT, in periodic amorphous cells of 52 to 72 metal atoms that a learned potential quenched and r²SCAN relaxed. r²SCAN found the structures, and the hybrids are single points there. DD-PBE0 has 1/ε∞ of exact exchange, and HISS is a double range-separated hybrid. \"HSE06, relaxed\" is no single point, but has each structure converged again in HSE06. At each charge DFT relaxed starting structures about the site, and for a full shell that stayed there a learned potential proposed more. The lowest form at the site was taken, which needn't be the lowest in the cell. Where hops were searched, it then settled, step by step, into any lower minimum that it reaches with its electrons kept, either over less than 0.2 eV or, if that minimum is no hop away, by a way no higher than its lowest hop. Values are for the settled form unless they say otherwise. H was searched throughout one sphere, of radius 3.5 Å about an O, so its forms lie at different places. At +1 it's a hydroxyl. At −1 it was searched as H⁻ on metal, and separately as a hydroxyl beside two electrons that metals trap within 4.2 Å of the H, and a level takes the lower of those in each method unless it says otherwise. That second search mostly began by drawing two metals together as the O between them made way, or by making room for a lone pair on any Sn, Sb or Ge. It had no learned potential, hops or settling, so how fast its form arises is unknown, and charge 0 wasn't started from it. A hop moves an O or H by over 1.5 Å to another site, or changes what an H is bonded to. It keeps any trapped electrons at every minimum and saddle on its way, and in r²SCAN has a barrier back of at least 0.15 eV. Its barrier is r²SCAN's highest saddle over the start, with no zero-point energy or correction for images. Where it has several, those within 0.1 eV of that one were tested too, and some lower ones, as where its prefactor is large. Its rate adds the waiting time over any of them that lengthens the wait by a quarter or more in some method. An untested one may still be the slowest. A rate is along that one way, and counts no time in any minimum but the start. A hop's end may fall further. A single hop may be undone, so these aren't the activation energies of diffusion. A hop is a site's lowest of its sort in r²SCAN, even where the defect would sooner ionise. A site has no value where none of that sort was converged, and may have none where its search suggests a lower one, so those that have one needn't be typical. Nor has it one in a method in which the hop is shallow, with a filled level at its start or a counted saddle over the conduction edge or within 0.3 eV of it. Two sites of a cell that give the same values, as where they lead to one form, count once. The methods share their sites, so they can agree on a difference that is only the sites' scatter, and the margin is only about one standard error of a difference. A random sample of defects was repeated, across some tens of amorphous oxides of In or Sn with various other cations. Against the RPA at the same structures, 227 barriers differed by 14% of their mean in r²SCAN, 8% in HSE06, 7% in DD-PBE0 and 18% in HISS (root mean squares). On average r²SCAN's were 7% lower, and HISS's 7% higher. The following tests are of the same methods in amorphous In–Ga–Zn oxides, and not in this film. Converged again in cells eight times as large, in r²SCAN at the lower cutoff, 61 barriers moved by 0.10 eV (root mean square; 12% of their mean), and most where the defect rearranges the film widely. Nine more had saddles whose filled level lay over r²SCAN's conduction edge or within 0.3 eV of it, and at least four of those ionised. Even with their electrons kept at the defect, the nine fell by 25% on average (17% in HSE06 at those structures), and two by over 75%. Nothing that this method gives for defects in this film has been checked against measurements. Against six measured amorphous oxides with Sn or Mg, HSE06's gaps were on average 31% too narrow, and HISS's and DD-PBE0's 12 and 15% off (root mean squares). What follows is of the same method in oxides of In, Ga and Zn alone. We found no measurement of single hops in a film, or of H⁻'s, so only H⁺'s long-range diffusion was tested. For H⁺ in crystalline In₂O₃, HSE06's diffusivity at 450 °C was 6 times the measured one, within our bar of 30 times, but its activation energy was 44% (0.21 eV) too high, which misses our bar of 25%. In amorphous InGaZnO₄, HSE06's diffusivity (a geometric mean of eight cells) was off from four measured ones by a factor of 12 (from the logarithms' root mean square), within the bar of 30, being about 12 times too low at 100 °C and 19 times too high at 400. Its activation energy was 54% (0.44 eV) over the slope through those four, which misses the bar of 25%, and the other methods' were 46 to 68% over. The search was widened after the first comparison, in which HSE06 had a factor of 14 and 61%. The four are from one study, by way of a later paper's figure, of films rich in H whose ratio we took to be 1:1:1, and don't lie on one line: deuterium's slope up to 200 °C is 0.89 eV, and H's from 300 °C is 1.29. In crystalline ZnO, where we set no bar as measured slopes disagree, HSE06's diffusivity at 300 °C was about 85 times two measured ones, which traps may lower. Models of films' anneals and transistors' drift that were built on like calculations have missed their tests against measurements."], "members": [{"member": "Ga:Sn = 1:1, in cells of 154 atoms, cooled at 30 K/ps", "note": "Over 10 of 12 sites, with a standard error of about 0.07.", "r²SCAN": 0.6, "HSE06": 0.63, "DD-PBE0": 0.65, "HISS": 0.71, "HSE06, relaxed": 0.63}, {"member": "In:Ga:Sn = 1:1:1, in cells of 152 atoms, cooled at 30 K/ps", "note": "Over 11 of 12 sites, with a standard error of about 0.10.", "r²SCAN": 0.74, "HSE06": 0.79, "DD-PBE0": 0.8, "HISS": 0.89, "HSE06, relaxed": 0.79}, {"member": "In:Ga:Sn = 4:1:1, in cells of 155 atoms, cooled at 30 K/ps", "note": "Over 14 of 18 sites, with a standard error of about 0.08.", "r²SCAN": 0.78, "HSE06": 0.83, "DD-PBE0": 0.84, "HISS": 0.94, "HSE06, relaxed": 0.83}, {"member": "In₂O₃, in cells of 150 atoms, cooled at 30 K/ps", "note": "Over 17 of 18 sites, with a standard error of about 0.06.", "r²SCAN": 0.73, "HSE06": 0.75, "DD-PBE0": 0.75, "HISS": 0.82, "HSE06, relaxed": 0.76}], "agreement": {"margin": 0.14, "all methods": {"on_each_member's_sign": {"agree": 4, "disagree": 0}, "on_each_pair's_order": {"agree": 1, "disagree": 0, "too_close_to_tell": 5}}, "HSE06 against r²SCAN": {"on_each_member's_sign": {"agree": 4, "disagree": 0}, "on_each_pair's_order": {"agree": 1, "disagree": 0, "too_close_to_tell": 5}, "mean_difference": 0.0375, "mean_absolute_difference_as_percent_of_the_mean_size": 5.3, "mean_absolute_difference_in_changes_between_members_as_percent_of_their_mean_size": null}, "DD-PBE0 against r²SCAN": {"on_each_member's_sign": {"agree": 4, "disagree": 0}, "on_each_pair's_order": {"agree": 1, "disagree": 0, "too_close_to_tell": 5}, "mean_difference": 0.0475, "mean_absolute_difference_as_percent_of_the_mean_size": 6.7, "mean_absolute_difference_in_changes_between_members_as_percent_of_their_mean_size": null}, "HISS against r²SCAN": {"on_each_member's_sign": {"agree": 4, "disagree": 0}, "on_each_pair's_order": {"agree": 1, "disagree": 0, "too_close_to_tell": 5}, "mean_difference": 0.127, "mean_absolute_difference_as_percent_of_the_mean_size": 17.9, "mean_absolute_difference_in_changes_between_members_as_percent_of_their_mean_size": null}, "HSE06, relaxed against r²SCAN": {"on_each_member's_sign": {"agree": 4, "disagree": 0}, "on_each_pair's_order": {"agree": 1, "disagree": 0, "too_close_to_tell": 5}, "mean_difference": 0.04, "mean_absolute_difference_as_percent_of_the_mean_size": 5.6, "mean_absolute_difference_in_changes_between_members_as_percent_of_their_mean_size": null}}}, {"quantity": "the mean over sites of log10 of the rate per second of the lowest hop found at charge +1 (the proton moves to another O), at 400 °C", "methods_and_checks": ["Plane-wave PAW DFT, in periodic amorphous cells of 52 to 72 metal atoms that a learned potential quenched and r²SCAN relaxed. r²SCAN found the structures, and the hybrids are single points there. DD-PBE0 has 1/ε∞ of exact exchange, and HISS is a double range-separated hybrid. \"HSE06, relaxed\" is no single point, but has each structure converged again in HSE06. At each charge DFT relaxed starting structures about the site, and for a full shell that stayed there a learned potential proposed more. The lowest form at the site was taken, which needn't be the lowest in the cell. Where hops were searched, it then settled, step by step, into any lower minimum that it reaches with its electrons kept, either over less than 0.2 eV or, if that minimum is no hop away, by a way no higher than its lowest hop. Values are for the settled form unless they say otherwise. H was searched throughout one sphere, of radius 3.5 Å about an O, so its forms lie at different places. At +1 it's a hydroxyl. At −1 it was searched as H⁻ on metal, and separately as a hydroxyl beside two electrons that metals trap within 4.2 Å of the H, and a level takes the lower of those in each method unless it says otherwise. That second search mostly began by drawing two metals together as the O between them made way, or by making room for a lone pair on any Sn, Sb or Ge. It had no learned potential, hops or settling, so how fast its form arises is unknown, and charge 0 wasn't started from it. A hop moves an O or H by over 1.5 Å to another site, or changes what an H is bonded to. It keeps any trapped electrons at every minimum and saddle on its way, and in r²SCAN has a barrier back of at least 0.15 eV. Its barrier is r²SCAN's highest saddle over the start, with no zero-point energy or correction for images. Where it has several, those within 0.1 eV of that one were tested too, and some lower ones, as where its prefactor is large. Its rate adds the waiting time over any of them that lengthens the wait by a quarter or more in some method. An untested one may still be the slowest. A rate is along that one way, and counts no time in any minimum but the start. A hop's end may fall further. A single hop may be undone, so these aren't the activation energies of diffusion. A hop is a site's lowest of its sort in r²SCAN, even where the defect would sooner ionise. A site has no value where none of that sort was converged, and may have none where its search suggests a lower one, so those that have one needn't be typical. Nor has it one in a method in which the hop is shallow, with a filled level at its start or a counted saddle over the conduction edge or within 0.3 eV of it. Rates are from harmonic transition-state theory with quantum modes and no thermal expansion, times Skodje and Truhlar's tunnelling factor for a parabolic barrier. A prefactor is one saddle's rate divided by exp(−barrier/kT), so it includes the zero-point energy, which the barrier leaves out. Every method's rate has r²SCAN's prefactor, in which any other mode within 15 cm⁻¹ of zero counts as 15. Two sites of a cell that give the same values, as where they lead to one form, count once. The methods share their sites, so they can agree on a difference that is only the sites' scatter, and the margin is only about one standard error of a difference. A random sample of defects was repeated, across some tens of amorphous oxides of In or Sn with various other cations. Against the RPA at the same structures, 227 barriers differed by 14% of their mean in r²SCAN, 8% in HSE06, 7% in DD-PBE0 and 18% in HISS (root mean squares). On average r²SCAN's were 7% lower, and HISS's 7% higher. The following tests are of the same methods in amorphous In–Ga–Zn oxides, and not in this film. Converged again in cells eight times as large, in r²SCAN at the lower cutoff, 61 barriers moved by 0.10 eV (root mean square; 12% of their mean), and most where the defect rearranges the film widely. Nine more had saddles whose filled level lay over r²SCAN's conduction edge or within 0.3 eV of it, and at least four of those ionised. Even with their electrons kept at the defect, the nine fell by 25% on average (17% in HSE06 at those structures), and two by over 75%. Nothing that this method gives for defects in this film has been checked against measurements. Against six measured amorphous oxides with Sn or Mg, HSE06's gaps were on average 31% too narrow, and HISS's and DD-PBE0's 12 and 15% off (root mean squares). What follows is of the same method in oxides of In, Ga and Zn alone. We found no measurement of single hops in a film, or of H⁻'s, so only H⁺'s long-range diffusion was tested. For H⁺ in crystalline In₂O₃, HSE06's diffusivity at 450 °C was 6 times the measured one, within our bar of 30 times, but its activation energy was 44% (0.21 eV) too high, which misses our bar of 25%. In amorphous InGaZnO₄, HSE06's diffusivity (a geometric mean of eight cells) was off from four measured ones by a factor of 12 (from the logarithms' root mean square), within the bar of 30, being about 12 times too low at 100 °C and 19 times too high at 400. Its activation energy was 54% (0.44 eV) over the slope through those four, which misses the bar of 25%, and the other methods' were 46 to 68% over. The search was widened after the first comparison, in which HSE06 had a factor of 14 and 61%. The four are from one study, by way of a later paper's figure, of films rich in H whose ratio we took to be 1:1:1, and don't lie on one line: deuterium's slope up to 200 °C is 0.89 eV, and H's from 300 °C is 1.29. In crystalline ZnO, where we set no bar as measured slopes disagree, HSE06's diffusivity at 300 °C was about 85 times two measured ones, which traps may lower. Models of films' anneals and transistors' drift that were built on like calculations have missed their tests against measurements."], "members": [{"member": "Ga:Sn = 1:1, in cells of 154 atoms, cooled at 30 K/ps", "note": "Over 10 of 12 sites, with a standard error of about 0.44.", "r²SCAN": 9.2, "HSE06": 9.0, "DD-PBE0": 8.8, "HISS": 8.4, "HSE06, relaxed": 8.9}, {"member": "In:Ga:Sn = 1:1:1, in cells of 152 atoms, cooled at 30 K/ps", "note": "Over 11 of 12 sites, with a standard error of about 0.70.", "r²SCAN": 8.1, "HSE06": 7.7, "DD-PBE0": 7.6, "HISS": 7.0, "HSE06, relaxed": 7.7}, {"member": "In:Ga:Sn = 4:1:1, in cells of 155 atoms, cooled at 30 K/ps", "note": "Over 14 of 18 sites, with a standard error of about 0.62.", "r²SCAN": 7.8, "HSE06": 7.5, "DD-PBE0": 7.4, "HISS": 6.7, "HSE06, relaxed": 7.5}, {"member": "In₂O₃, in cells of 150 atoms, cooled at 30 K/ps", "note": "Over 17 of 18 sites, with a standard error of about 0.45.", "r²SCAN": 8.3, "HSE06": 8.1, "DD-PBE0": 8.1, "HISS": 7.6, "HSE06, relaxed": 8.1}], "agreement": {"margin": 0.99, "all methods": {"on_each_member's_sign": {"agree": 4, "disagree": 0}, "on_each_pair's_order": {"agree": 2, "disagree": 0, "too_close_to_tell": 4}}, "HSE06 against r²SCAN": {"on_each_member's_sign": {"agree": 4, "disagree": 0}, "on_each_pair's_order": {"agree": 2, "disagree": 0, "too_close_to_tell": 4}, "mean_difference": -0.275, "mean_absolute_difference_as_percent_of_the_mean_size": 3.3, "mean_absolute_difference_in_changes_between_members_as_percent_of_their_mean_size": null}, "DD-PBE0 against r²SCAN": {"on_each_member's_sign": {"agree": 4, "disagree": 0}, "on_each_pair's_order": {"agree": 2, "disagree": 0, "too_close_to_tell": 4}, "mean_difference": -0.375, "mean_absolute_difference_as_percent_of_the_mean_size": 4.5, "mean_absolute_difference_in_changes_between_members_as_percent_of_their_mean_size": null}, "HISS against r²SCAN": {"on_each_member's_sign": {"agree": 4, "disagree": 0}, "on_each_pair's_order": {"agree": 2, "disagree": 0, "too_close_to_tell": 4}, "mean_difference": -0.925, "mean_absolute_difference_as_percent_of_the_mean_size": 11.1, "mean_absolute_difference_in_changes_between_members_as_percent_of_their_mean_size": null}, "HSE06, relaxed against r²SCAN": {"on_each_member's_sign": {"agree": 4, "disagree": 0}, "on_each_pair's_order": {"agree": 2, "disagree": 0, "too_close_to_tell": 4}, "mean_difference": -0.3, "mean_absolute_difference_as_percent_of_the_mean_size": 3.6, "mean_absolute_difference_in_changes_between_members_as_percent_of_their_mean_size": null}}}, {"quantity": "the mean over sites of the barrier of the lowest hop found at charge −1 (H moves among the metals), in eV", "methods_and_checks": ["Plane-wave PAW DFT, in periodic amorphous cells of 52 to 72 metal atoms that a learned potential quenched and r²SCAN relaxed. r²SCAN found the structures, and the hybrids are single points there. DD-PBE0 has 1/ε∞ of exact exchange, and HISS is a double range-separated hybrid. \"HSE06, relaxed\" is no single point, but has each structure converged again in HSE06. At each charge DFT relaxed starting structures about the site, and for a full shell that stayed there a learned potential proposed more. The lowest form at the site was taken, which needn't be the lowest in the cell. Where hops were searched, it then settled, step by step, into any lower minimum that it reaches with its electrons kept, either over less than 0.2 eV or, if that minimum is no hop away, by a way no higher than its lowest hop. Values are for the settled form unless they say otherwise. H was searched throughout one sphere, of radius 3.5 Å about an O, so its forms lie at different places. At +1 it's a hydroxyl. At −1 it was searched as H⁻ on metal, and separately as a hydroxyl beside two electrons that metals trap within 4.2 Å of the H, and a level takes the lower of those in each method unless it says otherwise. That second search mostly began by drawing two metals together as the O between them made way, or by making room for a lone pair on any Sn, Sb or Ge. It had no learned potential, hops or settling, so how fast its form arises is unknown, and charge 0 wasn't started from it. A hop moves an O or H by over 1.5 Å to another site, or changes what an H is bonded to. It keeps any trapped electrons at every minimum and saddle on its way, and in r²SCAN has a barrier back of at least 0.15 eV. Its barrier is r²SCAN's highest saddle over the start, with no zero-point energy or correction for images. Where it has several, those within 0.1 eV of that one were tested too, and some lower ones, as where its prefactor is large. Its rate adds the waiting time over any of them that lengthens the wait by a quarter or more in some method. An untested one may still be the slowest. A rate is along that one way, and counts no time in any minimum but the start. A hop's end may fall further. A single hop may be undone, so these aren't the activation energies of diffusion. A hop is a site's lowest of its sort in r²SCAN, even where the defect would sooner ionise. A site has no value where none of that sort was converged, and may have none where its search suggests a lower one, so those that have one needn't be typical. Nor has it one in a method in which the hop is shallow, with a filled level at its start or a counted saddle over the conduction edge or within 0.3 eV of it. Two sites of a cell that give the same values, as where they lead to one form, count once. The methods share their sites, so they can agree on a difference that is only the sites' scatter, and the margin is only about one standard error of a difference. A random sample of defects was repeated, across some tens of amorphous oxides of In or Sn with various other cations. Against the RPA at the same structures, 227 barriers differed by 14% of their mean in r²SCAN, 8% in HSE06, 7% in DD-PBE0 and 18% in HISS (root mean squares). On average r²SCAN's were 7% lower, and HISS's 7% higher. The following tests are of the same methods in amorphous In–Ga–Zn oxides, and not in this film. Converged again in cells eight times as large, in r²SCAN at the lower cutoff, 61 barriers moved by 0.10 eV (root mean square; 12% of their mean), and most where the defect rearranges the film widely. Nine more had saddles whose filled level lay over r²SCAN's conduction edge or within 0.3 eV of it, and at least four of those ionised. Even with their electrons kept at the defect, the nine fell by 25% on average (17% in HSE06 at those structures), and two by over 75%. Nothing that this method gives for defects in this film has been checked against measurements. Against six measured amorphous oxides with Sn or Mg, HSE06's gaps were on average 31% too narrow, and HISS's and DD-PBE0's 12 and 15% off (root mean squares). What follows is of the same method in oxides of In, Ga and Zn alone. We found no measurement of single hops in a film, or of H⁻'s, so only H⁺'s long-range diffusion was tested. For H⁺ in crystalline In₂O₃, HSE06's diffusivity at 450 °C was 6 times the measured one, within our bar of 30 times, but its activation energy was 44% (0.21 eV) too high, which misses our bar of 25%. In amorphous InGaZnO₄, HSE06's diffusivity (a geometric mean of eight cells) was off from four measured ones by a factor of 12 (from the logarithms' root mean square), within the bar of 30, being about 12 times too low at 100 °C and 19 times too high at 400. Its activation energy was 54% (0.44 eV) over the slope through those four, which misses the bar of 25%, and the other methods' were 46 to 68% over. The search was widened after the first comparison, in which HSE06 had a factor of 14 and 61%. The four are from one study, by way of a later paper's figure, of films rich in H whose ratio we took to be 1:1:1, and don't lie on one line: deuterium's slope up to 200 °C is 0.89 eV, and H's from 300 °C is 1.29. In crystalline ZnO, where we set no bar as measured slopes disagree, HSE06's diffusivity at 300 °C was about 85 times two measured ones, which traps may lower. Models of films' anneals and transistors' drift that were built on like calculations have missed their tests against measurements."], "members": [{"member": "Ga:Sn = 1:1, in cells of 154 atoms, cooled at 30 K/ps", "note": "Over 8 of 12 sites, with a standard error of about 0.22. In r²SCAN the defect would probably ionise first at 1 of them.", "r²SCAN": 1.12, "HSE06": 1.16, "DD-PBE0": 1.19, "HISS": 1.32, "HSE06, relaxed": 1.16}, {"member": "In:Ga:Sn = 1:1:1, in cells of 152 atoms, cooled at 30 K/ps", "note": "Over 8 of 12 sites, with a standard error of about 0.10. In r²SCAN the defect would probably ionise first at 2 of them.", "r²SCAN": 0.66, "HSE06": 0.69, "DD-PBE0": 0.7, "HISS": 0.78, "HSE06, relaxed": 0.69}, {"member": "In:Ga:Sn = 4:1:1, in cells of 155 atoms, cooled at 30 K/ps", "note": "Over 15 of 18 sites, with a standard error of about 0.10. In r²SCAN the defect would probably ionise first at 10 of them.", "r²SCAN": 0.78, "HSE06": 0.84, "DD-PBE0": 0.84, "HISS": 0.96, "HSE06, relaxed": 0.84}, {"member": "In₂O₃, in cells of 150 atoms, cooled at 30 K/ps", "note": "Over 15 of 18 sites, with a standard error of about 0.08. In r²SCAN the defect would probably ionise first at 9 of them, and the hop is shallow at 9 of them, where a larger cell would probably lower its barrier.", "HSE06": 0.81, "DD-PBE0": 0.81, "HISS": 0.86, "HSE06, relaxed": 0.8}], "agreement": {"margin": 0.31, "all methods": {"on_each_member's_sign": {"agree": 4, "disagree": 0}, "on_each_pair's_order": {"agree": 3, "disagree": 0, "too_close_to_tell": 3}}, "DD-PBE0 against HSE06": {"on_each_member's_sign": {"agree": 4, "disagree": 0}, "on_each_pair's_order": {"agree": 3, "disagree": 0, "too_close_to_tell": 3}, "mean_difference": 0.01, "mean_absolute_difference_as_percent_of_the_mean_size": 1.1, "mean_absolute_difference_in_changes_between_members_as_percent_of_their_mean_size": null}, "HISS against HSE06": {"on_each_member's_sign": {"agree": 4, "disagree": 0}, "on_each_pair's_order": {"agree": 3, "disagree": 0, "too_close_to_tell": 3}, "mean_difference": 0.105, "mean_absolute_difference_as_percent_of_the_mean_size": 12.0, "mean_absolute_difference_in_changes_between_members_as_percent_of_their_mean_size": null}, "HSE06, relaxed against HSE06": {"on_each_member's_sign": {"agree": 4, "disagree": 0}, "on_each_pair's_order": {"agree": 3, "disagree": 0, "too_close_to_tell": 3}, "mean_difference": -0.0025, "mean_absolute_difference_as_percent_of_the_mean_size": 0.3, "mean_absolute_difference_in_changes_between_members_as_percent_of_their_mean_size": null}, "r²SCAN against HSE06": {"on_each_member's_sign": {"agree": 3, "disagree": 0}, "on_each_pair's_order": {"agree": 2, "disagree": 0, "too_close_to_tell": 1}, "mean_difference": -0.0433, "mean_absolute_difference_as_percent_of_the_mean_size": 4.8, "mean_absolute_difference_in_changes_between_members_as_percent_of_their_mean_size": 6.4}}}, {"quantity": "the mean over sites of log10 of the rate per second of the lowest hop found at charge −1 (H moves among the metals), at 400 °C", "methods_and_checks": ["Plane-wave PAW DFT, in periodic amorphous cells of 52 to 72 metal atoms that a learned potential quenched and r²SCAN relaxed. r²SCAN found the structures, and the hybrids are single points there. DD-PBE0 has 1/ε∞ of exact exchange, and HISS is a double range-separated hybrid. \"HSE06, relaxed\" is no single point, but has each structure converged again in HSE06. At each charge DFT relaxed starting structures about the site, and for a full shell that stayed there a learned potential proposed more. The lowest form at the site was taken, which needn't be the lowest in the cell. Where hops were searched, it then settled, step by step, into any lower minimum that it reaches with its electrons kept, either over less than 0.2 eV or, if that minimum is no hop away, by a way no higher than its lowest hop. Values are for the settled form unless they say otherwise. H was searched throughout one sphere, of radius 3.5 Å about an O, so its forms lie at different places. At +1 it's a hydroxyl. At −1 it was searched as H⁻ on metal, and separately as a hydroxyl beside two electrons that metals trap within 4.2 Å of the H, and a level takes the lower of those in each method unless it says otherwise. That second search mostly began by drawing two metals together as the O between them made way, or by making room for a lone pair on any Sn, Sb or Ge. It had no learned potential, hops or settling, so how fast its form arises is unknown, and charge 0 wasn't started from it. A hop moves an O or H by over 1.5 Å to another site, or changes what an H is bonded to. It keeps any trapped electrons at every minimum and saddle on its way, and in r²SCAN has a barrier back of at least 0.15 eV. Its barrier is r²SCAN's highest saddle over the start, with no zero-point energy or correction for images. Where it has several, those within 0.1 eV of that one were tested too, and some lower ones, as where its prefactor is large. Its rate adds the waiting time over any of them that lengthens the wait by a quarter or more in some method. An untested one may still be the slowest. A rate is along that one way, and counts no time in any minimum but the start. A hop's end may fall further. A single hop may be undone, so these aren't the activation energies of diffusion. A hop is a site's lowest of its sort in r²SCAN, even where the defect would sooner ionise. A site has no value where none of that sort was converged, and may have none where its search suggests a lower one, so those that have one needn't be typical. Nor has it one in a method in which the hop is shallow, with a filled level at its start or a counted saddle over the conduction edge or within 0.3 eV of it. Rates are from harmonic transition-state theory with quantum modes and no thermal expansion, times Skodje and Truhlar's tunnelling factor for a parabolic barrier. A prefactor is one saddle's rate divided by exp(−barrier/kT), so it includes the zero-point energy, which the barrier leaves out. Every method's rate has r²SCAN's prefactor, in which any other mode within 15 cm⁻¹ of zero counts as 15. Two sites of a cell that give the same values, as where they lead to one form, count once. The methods share their sites, so they can agree on a difference that is only the sites' scatter, and the margin is only about one standard error of a difference. A random sample of defects was repeated, across some tens of amorphous oxides of In or Sn with various other cations. Against the RPA at the same structures, 227 barriers differed by 14% of their mean in r²SCAN, 8% in HSE06, 7% in DD-PBE0 and 18% in HISS (root mean squares). On average r²SCAN's were 7% lower, and HISS's 7% higher. The following tests are of the same methods in amorphous In–Ga–Zn oxides, and not in this film. Converged again in cells eight times as large, in r²SCAN at the lower cutoff, 61 barriers moved by 0.10 eV (root mean square; 12% of their mean), and most where the defect rearranges the film widely. Nine more had saddles whose filled level lay over r²SCAN's conduction edge or within 0.3 eV of it, and at least four of those ionised. Even with their electrons kept at the defect, the nine fell by 25% on average (17% in HSE06 at those structures), and two by over 75%. Nothing that this method gives for defects in this film has been checked against measurements. Against six measured amorphous oxides with Sn or Mg, HSE06's gaps were on average 31% too narrow, and HISS's and DD-PBE0's 12 and 15% off (root mean squares). What follows is of the same method in oxides of In, Ga and Zn alone. We found no measurement of single hops in a film, or of H⁻'s, so only H⁺'s long-range diffusion was tested. For H⁺ in crystalline In₂O₃, HSE06's diffusivity at 450 °C was 6 times the measured one, within our bar of 30 times, but its activation energy was 44% (0.21 eV) too high, which misses our bar of 25%. In amorphous InGaZnO₄, HSE06's diffusivity (a geometric mean of eight cells) was off from four measured ones by a factor of 12 (from the logarithms' root mean square), within the bar of 30, being about 12 times too low at 100 °C and 19 times too high at 400. Its activation energy was 54% (0.44 eV) over the slope through those four, which misses the bar of 25%, and the other methods' were 46 to 68% over. The search was widened after the first comparison, in which HSE06 had a factor of 14 and 61%. The four are from one study, by way of a later paper's figure, of films rich in H whose ratio we took to be 1:1:1, and don't lie on one line: deuterium's slope up to 200 °C is 0.89 eV, and H's from 300 °C is 1.29. In crystalline ZnO, where we set no bar as measured slopes disagree, HSE06's diffusivity at 300 °C was about 85 times two measured ones, which traps may lower. Models of films' anneals and transistors' drift that were built on like calculations have missed their tests against measurements."], "members": [{"member": "Ga:Sn = 1:1, in cells of 154 atoms, cooled at 30 K/ps", "note": "Over 8 of 12 sites, with a standard error of about 1.68. In r²SCAN the defect would probably ionise first at 1 of them.", "r²SCAN": 4.5, "HSE06": 4.1, "DD-PBE0": 3.9, "HISS": 3.0, "HSE06, relaxed": 4.1}, {"member": "In:Ga:Sn = 1:1:1, in cells of 152 atoms, cooled at 30 K/ps", "note": "Over 8 of 12 sites, with a standard error of about 0.59. In r²SCAN the defect would probably ionise first at 2 of them.", "r²SCAN": 8.5, "HSE06": 8.3, "DD-PBE0": 8.2, "HISS": 7.6, "HSE06, relaxed": 8.3}, {"member": "In:Ga:Sn = 4:1:1, in cells of 155 atoms, cooled at 30 K/ps", "note": "Over 15 of 18 sites, with a standard error of about 0.76. In r²SCAN the defect would probably ionise first at 10 of them.", "r²SCAN": 7.5, "HSE06": 7.1, "DD-PBE0": 7.0, "HISS": 6.2, "HSE06, relaxed": 7.1}, {"member": "In₂O₃, in cells of 150 atoms, cooled at 30 K/ps", "note": "Over 15 of 18 sites, with a standard error of about 0.58. In r²SCAN the defect would probably ionise first at 9 of them, and the hop is shallow at 9 of them, where a larger cell would probably lower its barrier.", "HSE06": 7.3, "DD-PBE0": 7.3, "HISS": 6.8, "HSE06, relaxed": 7.3}], "agreement": {"margin": 2.37, "all methods": {"on_each_member's_sign": {"agree": 4, "disagree": 0}, "on_each_pair's_order": {"agree": 3, "disagree": 0, "too_close_to_tell": 3}}, "DD-PBE0 against HSE06": {"on_each_member's_sign": {"agree": 4, "disagree": 0}, "on_each_pair's_order": {"agree": 3, "disagree": 0, "too_close_to_tell": 3}, "mean_difference": -0.1, "mean_absolute_difference_as_percent_of_the_mean_size": 1.5, "mean_absolute_difference_in_changes_between_members_as_percent_of_their_mean_size": null}, "HISS against HSE06": {"on_each_member's_sign": {"agree": 4, "disagree": 0}, "on_each_pair's_order": {"agree": 3, "disagree": 0, "too_close_to_tell": 3}, "mean_difference": -0.8, "mean_absolute_difference_as_percent_of_the_mean_size": 11.9, "mean_absolute_difference_in_changes_between_members_as_percent_of_their_mean_size": null}, "HSE06, relaxed against HSE06": {"on_each_member's_sign": {"agree": 4, "disagree": 0}, "on_each_pair's_order": {"agree": 3, "disagree": 0, "too_close_to_tell": 3}, "mean_difference": 0.0, "mean_absolute_difference_as_percent_of_the_mean_size": 0.0, "mean_absolute_difference_in_changes_between_members_as_percent_of_their_mean_size": null}, "r²SCAN against HSE06": {"on_each_member's_sign": {"agree": 3, "disagree": 0}, "on_each_pair's_order": {"agree": 2, "disagree": 0, "too_close_to_tell": 1}, "mean_difference": 0.333, "mean_absolute_difference_as_percent_of_the_mean_size": 5.1, "mean_absolute_difference_in_changes_between_members_as_percent_of_their_mean_size": 4.8}}}, {"quantity": "the mean over sites of the barrier of the lowest hop found at charge −1 (from H on metal to a hydroxyl), in eV", "methods_and_checks": ["Plane-wave PAW DFT, in periodic amorphous cells of 52 to 72 metal atoms that a learned potential quenched and r²SCAN relaxed. r²SCAN found the structures, and the hybrids are single points there. DD-PBE0 has 1/ε∞ of exact exchange, and HISS is a double range-separated hybrid. \"HSE06, relaxed\" is no single point, but has each structure converged again in HSE06. At each charge DFT relaxed starting structures about the site, and for a full shell that stayed there a learned potential proposed more. The lowest form at the site was taken, which needn't be the lowest in the cell. Where hops were searched, it then settled, step by step, into any lower minimum that it reaches with its electrons kept, either over less than 0.2 eV or, if that minimum is no hop away, by a way no higher than its lowest hop. Values are for the settled form unless they say otherwise. H was searched throughout one sphere, of radius 3.5 Å about an O, so its forms lie at different places. At +1 it's a hydroxyl. At −1 it was searched as H⁻ on metal, and separately as a hydroxyl beside two electrons that metals trap within 4.2 Å of the H, and a level takes the lower of those in each method unless it says otherwise. That second search mostly began by drawing two metals together as the O between them made way, or by making room for a lone pair on any Sn, Sb or Ge. It had no learned potential, hops or settling, so how fast its form arises is unknown, and charge 0 wasn't started from it. A hop moves an O or H by over 1.5 Å to another site, or changes what an H is bonded to. It keeps any trapped electrons at every minimum and saddle on its way, and in r²SCAN has a barrier back of at least 0.15 eV. Its barrier is r²SCAN's highest saddle over the start, with no zero-point energy or correction for images. Where it has several, those within 0.1 eV of that one were tested too, and some lower ones, as where its prefactor is large. Its rate adds the waiting time over any of them that lengthens the wait by a quarter or more in some method. An untested one may still be the slowest. A rate is along that one way, and counts no time in any minimum but the start. A hop's end may fall further. A single hop may be undone, so these aren't the activation energies of diffusion. A hop is a site's lowest of its sort in r²SCAN, even where the defect would sooner ionise. A site has no value where none of that sort was converged, and may have none where its search suggests a lower one, so those that have one needn't be typical. Nor has it one in a method in which the hop is shallow, with a filled level at its start or a counted saddle over the conduction edge or within 0.3 eV of it. Two sites of a cell that give the same values, as where they lead to one form, count once. The methods share their sites, so they can agree on a difference that is only the sites' scatter, and the margin is only about one standard error of a difference. A random sample of defects was repeated, across some tens of amorphous oxides of In or Sn with various other cations. Against the RPA at the same structures, 227 barriers differed by 14% of their mean in r²SCAN, 8% in HSE06, 7% in DD-PBE0 and 18% in HISS (root mean squares). On average r²SCAN's were 7% lower, and HISS's 7% higher. The following tests are of the same methods in amorphous In–Ga–Zn oxides, and not in this film. Converged again in cells eight times as large, in r²SCAN at the lower cutoff, 61 barriers moved by 0.10 eV (root mean square; 12% of their mean), and most where the defect rearranges the film widely. Nine more had saddles whose filled level lay over r²SCAN's conduction edge or within 0.3 eV of it, and at least four of those ionised. Even with their electrons kept at the defect, the nine fell by 25% on average (17% in HSE06 at those structures), and two by over 75%. Nothing that this method gives for defects in this film has been checked against measurements. Against six measured amorphous oxides with Sn or Mg, HSE06's gaps were on average 31% too narrow, and HISS's and DD-PBE0's 12 and 15% off (root mean squares). What follows is of the same method in oxides of In, Ga and Zn alone. We found no measurement of single hops in a film, or of H⁻'s, so only H⁺'s long-range diffusion was tested. For H⁺ in crystalline In₂O₃, HSE06's diffusivity at 450 °C was 6 times the measured one, within our bar of 30 times, but its activation energy was 44% (0.21 eV) too high, which misses our bar of 25%. In amorphous InGaZnO₄, HSE06's diffusivity (a geometric mean of eight cells) was off from four measured ones by a factor of 12 (from the logarithms' root mean square), within the bar of 30, being about 12 times too low at 100 °C and 19 times too high at 400. Its activation energy was 54% (0.44 eV) over the slope through those four, which misses the bar of 25%, and the other methods' were 46 to 68% over. The search was widened after the first comparison, in which HSE06 had a factor of 14 and 61%. The four are from one study, by way of a later paper's figure, of films rich in H whose ratio we took to be 1:1:1, and don't lie on one line: deuterium's slope up to 200 °C is 0.89 eV, and H's from 300 °C is 1.29. In crystalline ZnO, where we set no bar as measured slopes disagree, HSE06's diffusivity at 300 °C was about 85 times two measured ones, which traps may lower. Models of films' anneals and transistors' drift that were built on like calculations have missed their tests against measurements."], "members": [{"member": "Ga:Sn = 1:1, in cells of 154 atoms, cooled at 30 K/ps", "note": "Over 5 of 12 sites, with a standard error of about 0.12.", "r²SCAN": 0.52, "HSE06": 0.62, "DD-PBE0": 0.67, "HISS": 0.86, "HSE06, relaxed": 0.61}, {"member": "In:Ga:Sn = 1:1:1, in cells of 152 atoms, cooled at 30 K/ps", "note": "Over 7 of 12 sites, with a standard error of about 0.18. In r²SCAN the defect would probably ionise first at 1 of them, and the hop is shallow at 4 of them, where a larger cell would probably lower its barrier.", "HSE06": 1.0, "DD-PBE0": 1.04, "HISS": 1.25, "HSE06, relaxed": 1.0}], "agreement": {"margin": 0.25, "all methods": {"on_each_member's_sign": {"agree": 2, "disagree": 0}, "on_each_pair's_order": {"agree": 1, "disagree": 0}}, "DD-PBE0 against HSE06": {"on_each_member's_sign": {"agree": 2, "disagree": 0}, "on_each_pair's_order": {"agree": 1, "disagree": 0}, "mean_difference": 0.045, "mean_absolute_difference_as_percent_of_the_mean_size": 5.6, "mean_absolute_difference_in_changes_between_members_as_percent_of_their_mean_size": 2.6}, "HISS against HSE06": {"on_each_member's_sign": {"agree": 2, "disagree": 0}, "on_each_pair's_order": {"agree": 1, "disagree": 0}, "mean_difference": 0.245, "mean_absolute_difference_as_percent_of_the_mean_size": 30.2, "mean_absolute_difference_in_changes_between_members_as_percent_of_their_mean_size": 2.6}, "HSE06, relaxed against HSE06": {"on_each_member's_sign": {"agree": 2, "disagree": 0}, "on_each_pair's_order": {"agree": 1, "disagree": 0}, "mean_difference": -0.005, "mean_absolute_difference_as_percent_of_the_mean_size": 0.6, "mean_absolute_difference_in_changes_between_members_as_percent_of_their_mean_size": 2.6}}}, {"quantity": "the mean over sites of log10 of the rate per second of the lowest hop found at charge −1 (from H on metal to a hydroxyl), at 400 °C", "methods_and_checks": ["Plane-wave PAW DFT, in periodic amorphous cells of 52 to 72 metal atoms that a learned potential quenched and r²SCAN relaxed. r²SCAN found the structures, and the hybrids are single points there. DD-PBE0 has 1/ε∞ of exact exchange, and HISS is a double range-separated hybrid. \"HSE06, relaxed\" is no single point, but has each structure converged again in HSE06. At each charge DFT relaxed starting structures about the site, and for a full shell that stayed there a learned potential proposed more. The lowest form at the site was taken, which needn't be the lowest in the cell. Where hops were searched, it then settled, step by step, into any lower minimum that it reaches with its electrons kept, either over less than 0.2 eV or, if that minimum is no hop away, by a way no higher than its lowest hop. Values are for the settled form unless they say otherwise. H was searched throughout one sphere, of radius 3.5 Å about an O, so its forms lie at different places. At +1 it's a hydroxyl. At −1 it was searched as H⁻ on metal, and separately as a hydroxyl beside two electrons that metals trap within 4.2 Å of the H, and a level takes the lower of those in each method unless it says otherwise. That second search mostly began by drawing two metals together as the O between them made way, or by making room for a lone pair on any Sn, Sb or Ge. It had no learned potential, hops or settling, so how fast its form arises is unknown, and charge 0 wasn't started from it. A hop moves an O or H by over 1.5 Å to another site, or changes what an H is bonded to. It keeps any trapped electrons at every minimum and saddle on its way, and in r²SCAN has a barrier back of at least 0.15 eV. Its barrier is r²SCAN's highest saddle over the start, with no zero-point energy or correction for images. Where it has several, those within 0.1 eV of that one were tested too, and some lower ones, as where its prefactor is large. Its rate adds the waiting time over any of them that lengthens the wait by a quarter or more in some method. An untested one may still be the slowest. A rate is along that one way, and counts no time in any minimum but the start. A hop's end may fall further. A single hop may be undone, so these aren't the activation energies of diffusion. A hop is a site's lowest of its sort in r²SCAN, even where the defect would sooner ionise. A site has no value where none of that sort was converged, and may have none where its search suggests a lower one, so those that have one needn't be typical. Nor has it one in a method in which the hop is shallow, with a filled level at its start or a counted saddle over the conduction edge or within 0.3 eV of it. Rates are from harmonic transition-state theory with quantum modes and no thermal expansion, times Skodje and Truhlar's tunnelling factor for a parabolic barrier. A prefactor is one saddle's rate divided by exp(−barrier/kT), so it includes the zero-point energy, which the barrier leaves out. Every method's rate has r²SCAN's prefactor, in which any other mode within 15 cm⁻¹ of zero counts as 15. Two sites of a cell that give the same values, as where they lead to one form, count once. The methods share their sites, so they can agree on a difference that is only the sites' scatter, and the margin is only about one standard error of a difference. A random sample of defects was repeated, across some tens of amorphous oxides of In or Sn with various other cations. Against the RPA at the same structures, 227 barriers differed by 14% of their mean in r²SCAN, 8% in HSE06, 7% in DD-PBE0 and 18% in HISS (root mean squares). On average r²SCAN's were 7% lower, and HISS's 7% higher. The following tests are of the same methods in amorphous In–Ga–Zn oxides, and not in this film. Converged again in cells eight times as large, in r²SCAN at the lower cutoff, 61 barriers moved by 0.10 eV (root mean square; 12% of their mean), and most where the defect rearranges the film widely. Nine more had saddles whose filled level lay over r²SCAN's conduction edge or within 0.3 eV of it, and at least four of those ionised. Even with their electrons kept at the defect, the nine fell by 25% on average (17% in HSE06 at those structures), and two by over 75%. Nothing that this method gives for defects in this film has been checked against measurements. Against six measured amorphous oxides with Sn or Mg, HSE06's gaps were on average 31% too narrow, and HISS's and DD-PBE0's 12 and 15% off (root mean squares). What follows is of the same method in oxides of In, Ga and Zn alone. We found no measurement of single hops in a film, or of H⁻'s, so only H⁺'s long-range diffusion was tested. For H⁺ in crystalline In₂O₃, HSE06's diffusivity at 450 °C was 6 times the measured one, within our bar of 30 times, but its activation energy was 44% (0.21 eV) too high, which misses our bar of 25%. In amorphous InGaZnO₄, HSE06's diffusivity (a geometric mean of eight cells) was off from four measured ones by a factor of 12 (from the logarithms' root mean square), within the bar of 30, being about 12 times too low at 100 °C and 19 times too high at 400. Its activation energy was 54% (0.44 eV) over the slope through those four, which misses the bar of 25%, and the other methods' were 46 to 68% over. The search was widened after the first comparison, in which HSE06 had a factor of 14 and 61%. The four are from one study, by way of a later paper's figure, of films rich in H whose ratio we took to be 1:1:1, and don't lie on one line: deuterium's slope up to 200 °C is 0.89 eV, and H's from 300 °C is 1.29. In crystalline ZnO, where we set no bar as measured slopes disagree, HSE06's diffusivity at 300 °C was about 85 times two measured ones, which traps may lower. Models of films' anneals and transistors' drift that were built on like calculations have missed their tests against measurements."], "members": [{"member": "Ga:Sn = 1:1, in cells of 154 atoms, cooled at 30 K/ps", "note": "Over 4 of 12 sites, with a standard error of about 0.98. At 1 of the 12 sites the hop is too fast for the theory in some method, and the mean takes its formula's rate all the same, up to kT/h.", "r²SCAN": 9.4, "HSE06": 8.9, "DD-PBE0": 8.6, "HISS": 7.1, "HSE06, relaxed": 8.9}, {"member": "In:Ga:Sn = 1:1:1, in cells of 152 atoms, cooled at 30 K/ps", "note": "Over 7 of 12 sites, with a standard error of about 1.19. In r²SCAN the defect would probably ionise first at 1 of them, and the hop is shallow at 4 of them, where a larger cell would probably lower its barrier.", "HSE06": 6.9, "DD-PBE0": 6.6, "HISS": 5.0, "HSE06, relaxed": 6.9}], "agreement": {"margin": 1.68, "all methods": {"on_each_member's_sign": {"agree": 2, "disagree": 0}, "on_each_pair's_order": {"agree": 1, "disagree": 0}}, "DD-PBE0 against HSE06": {"on_each_member's_sign": {"agree": 2, "disagree": 0}, "on_each_pair's_order": {"agree": 1, "disagree": 0}, "mean_difference": -0.3, "mean_absolute_difference_as_percent_of_the_mean_size": 3.8, "mean_absolute_difference_in_changes_between_members_as_percent_of_their_mean_size": 0.0}, "HISS against HSE06": {"on_each_member's_sign": {"agree": 2, "disagree": 0}, "on_each_pair's_order": {"agree": 1, "disagree": 0}, "mean_difference": -1.85, "mean_absolute_difference_as_percent_of_the_mean_size": 23.4, "mean_absolute_difference_in_changes_between_members_as_percent_of_their_mean_size": 5.0}, "HSE06, relaxed against HSE06": {"on_each_member's_sign": {"agree": 2, "disagree": 0}, "on_each_pair's_order": {"agree": 1, "disagree": 0}, "mean_difference": 0.0, "mean_absolute_difference_as_percent_of_the_mean_size": 0.0, "mean_absolute_difference_in_changes_between_members_as_percent_of_their_mean_size": 0.0}}}]}